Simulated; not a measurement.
{"material": "Ni₄B₃ on AlP(001)", "family": "metallic compounds on III–V and II–VI semiconductors", "design": {"semiconductor": "AlP", "face": "(001)", "contact": "Ni4B3"}, "name": "Ni₄B₃ on AlP(001)", "semiconductor": "AlP", "semiconductor_face": "(001)", "contact": "Ni4B3", "contact_structure": "relaxed from COD 1510942", "contact_space_group": "C2/c", "spin": "none, so any magnetic order is left out", "terminating_element": null, "segregated_element": null, "method": "Periodic cells of alternating semiconductor and contact, each with two interfaces and its own orientation of the contact, which takes the strain. The learned potential PET-MAD chose each cell's endings and arrangement. Our DFT code then relaxed all but the semiconductor's middle in r²SCAN (PAW, 480 eV). A barrier joins r²SCAN's Fermi level to the bulk's HSE06 band edges through the electrostatic potential in that middle, with spin–orbit coupling in the valence edge. It and the interface energy are means of the cell's two interfaces. The interface energy is against the bulk semiconductor and the strained contact, whose strain energy is the learned potential's, at the chemical potentials given, which are in the middle of any range that is left free, and against the pure element for any added atoms. That with no reservoir has each cell at the potentials that favour it least, of those that the two crystals allow. A relaxation has settled once its forces are under 0.12 eV/Å and the next step promises under 0.03 eV, or once they are under 0.35 eV/Å and two steps have gained under 0.03 eV.", "check_against_measurements": {"summary": "This method failed its comparison with measurements on such contacts. Against 47 published barriers of cleanly laid contacts on III–V crystals, nearly all pure metals and two on an antimony-covered face, it was 0.30 eV off (root mean square), and 0.19 eV too low on average. The difference between two contacts on one crystal was 0.22 eV off, which is worse than the 0.17 eV of predicting none, though the difference between two semiconductors under one metal did beat that. These compounds, the ordered alloys and interface energies are unchecked. So these values are this method's, and aren't known to be a real contact's.", "properties": {}}, "notes": ["every interface is clean and at 0 K; the search lets the outer 3 to 4 Å of each crystal mix, which for a reactive metal can take up most or all of the contact, as that may be only 11 Å thick", "the search is short and can miss the lowest arrangement, and the barriers have no image lowering or band bending", "the k-mesh is shifted to leave out the zone's centre, so states at a band's very edge aren't sampled; a negative barrier means that the Fermi level lies in the band, and its size is rough", "VASP supplied the band edges' small steps from the k-mesh to the true extrema, and the spin–orbit shift"], "caution": "Some of these results are doubtful; see the notes after them.", "electron_barrier_eV": 0.65, "hole_barrier_eV": 1.61, "hse06_band_gap_eV": 2.26, "interface_energy_J_per_m2": 1.28, "interface_energy_with_no_reservoir_J_per_m2": 1.93, "values_are": "means over the cells", "cells_without_a_result": 0, "barrier_standard_error_eV": 0.08, "barrier_standard_error_is": "from the difference between a cell's two interfaces", "chemical_potentials_against_the_elements_eV": {"Al": -0.75, "P": -0.75, "Ni": -0.24, "B": -0.33}, "cells": [{"contact_face": "(001)", "contact_strains_percent": [0.4, -2.5], "area_angstrom2": 119.8, "formula": "Al64B111Ni163P72", "electron_barrier_eV": 0.66, "hole_barrier_eV": 1.59, "interface_energy_J_per_m2": 1.43, "rough_electron_barriers_at_the_semiconductors_upper_and_lower_faces_from_the_field_in_its_middle_eV": [0.74, 0.59], "depth_of_the_deepest_atom_whose_bonding_differs_from_the_bulks_angstrom": 4.1, "k_mesh": [4, 2, 1], "largest_force_eV_per_angstrom": 0.056, "relaxation_settled": true, "thickest_mixed_layer_angstrom": 0.7, "contact_atoms": 274, "contact_atoms_over_3.6_angstrom_from_the_semiconductors": 191, "structure_from_the_learned_potential": {"lattice_angstrom": [[-7.738, 0.0, 0.0], [-3.869, -15.477, 0.0], [2.198, 2.505, 41.931]], "species": ["Ni", "Ni", "Ni", "Ni", "Ni", "Ni", "Ni", "Ni", "B", "B", "B", "B", "B", "B", "B", "B", "Ni", "Ni", "Ni", "Ni", "Ni", "Ni", "Ni", "Ni", "Ni", "B", "B", "B", "B", "B", "B", "B", "B", "Ni", "Ni", "Ni", "Ni", "Ni", "Ni", "Ni", "Ni", "Ni", "Ni", "Ni", "Ni", "Ni", "Ni", "Ni", "P", "P", "P", "P", "P", "P", "P", "Ni", "Ni", "P", "Al", "Al", "Al", "Al", "Al", "Al", "Al", "Al", "P", "P", "P", "P", "P", "P", "P", "P", "Al", "Al", "Al", "Al", "Al", "Al", "Al", "Al", "P", "P", "P", "P", "P", "P", "P", "P", "Al", "Al", "Al", "Al", "Al", "Al", "Al", "Al", "P", "P", "P", "P", "P", "P", "P", "P", "Al", "Al", "Al", "Al", "Al", "Al", "Al", "Al", "P", "P", "P", "P", "P", "P", "P", "P", "Al", "Al", "Al", "Al", "Al", "Al", "Al", "Al", "P", "P", "P", "P", "P", "P", "P", "P", "Al", "Al", "Al", "Al", "Al", "Al", "Al", "Al", "P", "P", "P", "P", "P", "P", "P", "P", "Al", "Al", "Al", "Al", "Al", "Al", "Al", "Al", "P", "P", "P", "P", "P", "P", "P", "P", "Al", "Al", "Al", "Al", "Al", "Al", "Al", "Al", "Ni", "P", "P", "P", "P", "P", "P", "P", "P", "Ni", "B", "Ni", "Ni", "Ni", "Ni", "Ni", "Ni", "Ni", "Ni", "B", "B", "B", "B", "Ni", "Ni", "B", "Ni", "B", "Ni", "Ni", "Ni", "Ni", "B", "B", "B", "B", "B", "B", "B", "B", "Ni", "Ni", "Ni", "Ni", "Ni", "Ni", "Ni", "Ni", "Ni", "Ni", "Ni", "Ni", "Ni", "Ni", "Ni", "Ni", "B", "B", "B", "B", "B", "B", "B", "B", "Ni", "Ni", "Ni", "Ni", "Ni", "Ni", "Ni", "Ni", "B", "B", "B", "B", "B", "B", "B", "B", "Ni", "Ni", "Ni", "Ni", "Ni", "Ni", "Ni", "Ni", "B", "B", "B", "B", "B", "B", "B", "B", "Ni", "Ni", "Ni", "Ni", "Ni", "Ni", "Ni", "Ni", "Ni", "Ni", "Ni", "Ni", "Ni", "Ni", "Ni", "Ni", "B", "B", "B", "B", "B", "B", "B", "B", "Ni", "Ni", "Ni", "Ni", "Ni", "Ni", "Ni", "Ni", "B", "B", "B", "B", "B", "B", "B", "B", "Ni", "Ni", "Ni", "Ni", "Ni", "Ni", "Ni", "Ni", "B", "B", "B", "B", "B", "B", "B", "B", "Ni", "Ni", "Ni", "Ni", "Ni", "Ni", "Ni", "Ni", "Ni", "Ni", "Ni", "Ni", "Ni", "Ni", "Ni", "Ni", "B", "B", "B", "B", "B", "B", "B", "B", "Ni", "Ni", "Ni", "Ni", "Ni", "Ni", "Ni", "Ni", "B", "B", "B", "B", "B", "B", "B", "B", "Ni", "Ni", "Ni", "Ni", "Ni", "Ni", "Ni", "Ni", "B", "B", "B", "B", "B", "B", "B", "B", "Ni", "Ni", "Ni", "Ni", "Ni", "Ni", "Ni", "Ni", "Ni", "Ni", "Ni", "Ni", "Ni", "Ni", "Ni", "Ni", "B", "B", "B", "B", "B", "B", "B", "B"], "cartesian_positions_angstrom": [[-7.986, -8.822, -13.915], [-8.972, -12.744, -13.858], [-4.599, -10.783, -13.868], [-6.998, -4.925, -13.791], [-6.056, -1.115, -13.762], [-3.576, -6.876, -13.805], [-2.627, -3.046, -13.754], [-5.569, -14.66, -13.771], [-6.919, -6.968, -13.618], [-7.89, -10.912, -13.614], [-5.926, -3.142, -13.436], [-2.542, -5.059, -13.474], [-3.504, -8.921, -13.532], [-1.579, -1.212, -13.448], [-4.514, -12.819, -13.506], [-8.861, -14.784, -13.446], [-6.518, -12.452, -13.28], [-8.891, -6.504, -13.225], [-9.918, -10.451, -13.256], [-5.47, -8.337, -13.243], [-10.893, -14.311, -13.183], [-7.936, -2.671, -13.134], [-3.622, -0.836, -13.134], [-4.55, -4.61, -13.079], [-6.422, -10.278, -12.245], [-8.358, -9.802, -12.187], [-7.267, -5.894, -12.029], [-5.064, -11.726, -12.067], [-9.382, -13.652, -12.036], [-2.076, -0.123, -11.989], [-3.954, -7.819, -12.007], [-6.377, -2.065, -11.932], [-2.98, -3.974, -11.954], [-7.469, -14.257, -11.812], [-2.07, -8.385, -11.807], [-3.142, -12.252, -11.747], [-8.804, -4.492, -11.684], [-0.171, -0.624, -11.681], [-7.371, -7.922, -11.756], [-8.4, -11.868, -11.678], [-4.071, -9.907, -11.609], [-5.52, -0.276, -11.481], [-6.386, -4.157, -11.481], [-2.983, -6.078, -11.514], [-2.079, -2.183, -11.472], [-5.11, -13.749, -11.456], [-4.509, -2.627, -11.315], [-5.422, -6.509, -11.294], [-8.723, -6.582, -10.734], [-9.887, -10.435, -10.762], [-5.659, -8.748, -10.696], [-10.885, -14.238, -10.6], [-7.87, -2.677, -10.565], [-3.585, -0.778, -10.55], [-4.357, -4.73, -10.488], [-7.746, -9.872, -10.279], [-5.716, -11.563, -10.131], [-7.434, -12.947, -10.072], [-5.866, -2.008, -9.214], [-1.966, -1.897, -9.015], [-5.383, -13.646, -9.01], [-2.357, -5.745, -9.002], [-5.913, -5.806, -8.97], [-9.392, -13.603, -8.81], [-9.199, -9.711, -8.532], [-6.347, -9.607, -8.503], [-2.047, -3.834, -7.616], [-5.634, -11.647, -7.562], [-1.742, -0.018, -7.574], [-5.917, -3.838, -7.608], [-5.668, -0.143, -7.589], [-2.121, -7.675, -7.542], [-5.911, -7.607, -7.414], [-9.645, -11.707, -7.41], [-7.632, -15.496, -6.185], [-7.643, -11.64, -6.159], [-7.886, -7.692, -6.132], [-3.716, -15.492, -6.159], [-3.814, -11.606, -6.092], [-3.953, -7.733, -6.098], [-3.971, -3.864, -6.19], [-7.813, -3.863, -6.191], [-7.738, -13.542, -4.788], [-7.738, -9.673, -4.788], [-7.738, -5.804, -4.788], [-3.869, -13.542, -4.788], [-3.869, -9.673, -4.788], [-3.869, -5.804, -4.788], [-3.869, -1.935, -4.788], [-7.738, -1.935, -4.788], [-1.935, -1.935, -3.42], [-5.804, -13.542, -3.42], [-5.804, -9.673, -3.42], [-5.804, -1.935, -3.42], [-9.673, -13.542, -3.42], [-9.673, -9.673, -3.42], [-1.935, -5.804, -3.42], [-5.804, -5.804, -3.42], [-1.935, 0.0, -2.052], [-5.804, -11.608, -2.052], [-5.804, -7.738, -2.052], [-5.804, 0.0, -2.052], [-9.673, -11.608, -2.052], [-1.935, -7.738, -2.052], [-1.935, -3.869, -2.052], [-5.804, -3.869, -2.052], [-7.738, -3.869, -0.684], [-3.869, -15.477, -0.684], [-3.869, -11.608, -0.684], [-3.869, -3.869, -0.684], [-7.738, -15.477, -0.684], [-7.738, -11.608, -0.684], [-7.738, -7.738, -0.684], [-3.869, -7.738, -0.684], [-7.738, -1.935, 0.684], [-3.869, -13.542, 0.684], [-3.869, -9.673, 0.684], [-3.869, -1.935, 0.684], [-7.738, -13.542, 0.684], [-7.738, -9.673, 0.684], [-7.738, -5.804, 0.684], [-3.869, -5.804, 0.684], [-5.804, -5.804, 2.052], [-5.804, -1.935, 2.052], [-9.673, -13.542, 2.052], [-1.935, -5.804, 2.052], [-1.935, -1.935, 2.052], [-5.804, -13.542, 2.052], [-5.804, -9.673, 2.052], [-9.673, -9.673, 2.052], [-5.804, -3.869, 3.42], [-9.673, -15.477, 3.42], [-9.673, -11.608, 3.42], [-1.935, -3.869, 3.42], [-5.804, -15.477, 3.42], [-5.804, -11.608, 3.42], [-5.804, -7.738, 3.42], [-1.935, -7.738, 3.42], [-3.869, -7.738, 4.788], [-3.869, -3.869, 4.788], [-7.738, -15.477, 4.788], [-7.738, -7.738, 4.788], [-7.738, -3.869, 4.788], [-3.869, -15.477, 4.788], [-3.869, -11.608, 4.788], [-7.738, -11.608, 4.788], [-3.844, -5.81, 6.184], [-3.881, -1.948, 6.15], [-7.745, -13.544, 6.117], [-7.752, -5.809, 6.241], [-7.805, -1.949, 6.206], [-3.921, -13.529, 6.141], [-3.835, -9.662, 6.143], [-7.651, -9.663, 6.154], [-9.693, -13.543, 7.417], [-9.611, -9.681, 7.444], [-5.814, -1.921, 7.483], [-5.854, -13.499, 7.517], [-5.758, -5.816, 7.565], [-5.72, -9.62, 7.557], [-2.026, -1.991, 7.614], [-1.968, -5.861, 7.652], [-9.572, -11.627, 8.755], [-9.801, -15.447, 8.786], [-6.002, -15.44, 8.869], [-5.812, -3.825, 8.913], [-5.76, -11.556, 8.912], [-9.62, -7.88, 8.953], [-5.624, -7.71, 9.025], [-2.131, -3.932, 9.07], [-0.15, -0.127, 10.12], [-3.728, -11.861, 10.118], [-7.758, -3.948, 10.191], [-7.952, -15.062, 10.188], [-7.735, -11.264, 10.22], [-7.627, -7.752, 10.261], [-3.733, -8.107, 10.56], [-4.322, -3.947, 10.717], [-2.152, -3.639, 11.395], [-0.683, -1.978, 11.477], [-3.869, -13.777, 11.51], [-7.546, -13.09, 11.718], [-7.154, -5.585, 11.82], [-3.236, -10.351, 11.844], [-7.351, -9.498, 11.914], [-2.28, -6.803, 12.017], [-4.514, -0.947, 12.05], [-8.905, -11.116, 12.584], [-5.581, -4.763, 12.642], [-7.98, -7.458, 12.647], [-4.907, -9.095, 12.707], [-7.064, -3.333, 12.727], [-3.639, -5.23, 12.739], [-9.994, -14.914, 12.755], [-5.567, -13.153, 12.792], [-2.531, -1.498, 12.818], [-4.583, -2.994, 13.035], [-4.575, -11.169, 13.134], [-3.758, -7.43, 13.156], [-8.899, -13.17, 13.172], [-6.032, -1.542, 13.189], [-8.896, -5.082, 13.257], [-5.62, -6.734, 13.278], [-5.494, -15.146, 13.327], [-10.894, -12.637, 13.301], [-2.533, -3.566, 13.325], [-2.226, -8.828, 13.296], [-7.5, -14.726, 13.355], [-6.541, -10.899, 13.368], [-7.988, -1.074, 13.424], [-9.356, -12.032, 14.489], [-7.447, -4.34, 14.514], [-8.428, -8.223, 14.522], [-5.079, -10.115, 14.54], [-6.465, -0.435, 14.57], [-3.099, -2.434, 14.576], [-4.106, -6.263, 14.555], [-6.007, -14.001, 14.618], [-5.523, -4.796, 14.832], [-6.521, -8.702, 14.877], [-3.13, -10.676, 14.888], [-4.082, -14.543, 14.919], [-1.174, -2.979, 14.931], [-4.553, -1.032, 14.947], [-7.466, -12.621, 14.936], [-2.173, -6.839, 14.931], [-4.102, -8.343, 15.045], [-7.481, -6.41, 15.033], [-6.481, -2.531, 15.064], [-5.036, -12.197, 15.078], [-9.38, -14.14, 15.092], [-8.441, -10.27, 15.072], [-3.09, -4.502, 15.136], [-2.133, -0.61, 15.176], [-8.92, -5.044, 15.404], [-5.602, -6.909, 15.407], [-9.925, -8.898, 15.402], [-10.87, -12.732, 15.43], [-4.586, -3.066, 15.447], [-6.554, -10.79, 15.444], [-7.494, -14.679, 15.494], [-7.959, -1.136, 15.497], [-5.958, -14.038, 16.647], [-6.428, -0.506, 16.628], [-3.061, -2.466, 16.629], [-7.402, -4.391, 16.57], [-4.058, -6.342, 16.594], [-8.39, -8.256, 16.577], [-5.006, -10.178, 16.592], [-9.347, -12.121, 16.591], [-8.004, -13.633, 16.955], [-0.733, -0.086, 16.956], [-5.09, -2.026, 16.946], [-1.687, -3.96, 16.911], [-6.078, -5.904, 16.934], [-2.674, -7.828, 16.908], [-7.046, -9.76, 16.918], [-3.647, -11.692, 16.912], [-6.898, -11.792, 17.22], [-3.505, -13.725, 17.208], [-3.979, -0.201, 17.239], [-0.602, -2.135, 17.223], [-4.97, -4.074, 17.186], [-1.583, -5.992, 17.192], [-5.943, -7.932, 17.193], [-2.549, -9.864, 17.186], [-4.991, -14.457, 18.395], [-5.478, -0.917, 18.395], [-2.097, -2.85, 18.382], [-6.458, -4.782, 18.36], [-3.073, -6.716, 18.357], [-7.43, -8.652, 18.356], [-4.039, -10.588, 18.359], [-8.391, -12.519, 18.377], [-4.96, -12.387, 18.756], [-9.31, -14.322, 18.763], [-2.05, -0.781, 18.778], [-6.406, -2.716, 18.756], [-3.029, -4.646, 18.746], [-7.385, -6.58, 18.734], [-3.999, -8.516, 18.728], [-8.352, -10.448, 18.746], [-6.915, -13.925, 18.934], [-7.395, -0.387, 18.921], [-4.015, -2.324, 18.92], [-8.373, -4.254, 18.885], [-4.99, -6.189, 18.895], [-9.345, -8.121, 18.883], [-5.954, -10.055, 18.896], [-10.305, -11.99, 18.894], [-6.879, -11.853, 19.29], [-3.484, -13.79, 19.293], [-3.967, -0.25, 19.306], [-0.582, -2.188, 19.294], [-4.944, -4.123, 19.271], [-1.562, -6.051, 19.266], [-5.917, -7.988, 19.263], [-2.531, -9.922, 19.268], [-4.975, -14.515, 20.463], [-5.461, -0.968, 20.462], [-2.076, -2.904, 20.452], [-6.44, -4.833, 20.431], [-3.055, -6.77, 20.428], [-7.411, -8.705, 20.429], [-4.021, -10.647, 20.435], [-8.374, -12.575, 20.453], [-3.88, -12.689, 20.742], [-8.231, -14.618, 20.749], [-0.984, -1.08, 20.748], [-5.343, -3.012, 20.729], [-1.961, -4.947, 20.726], [-6.311, -6.88, 20.717], [-2.923, -8.818, 20.716], [-7.269, -10.752, 20.736], [-5.917, -12.263, 21.063], [-10.264, -14.189, 21.074], [-3.008, -0.642, 21.085], [-7.362, -2.57, 21.07], [-3.982, -4.499, 21.054], [-8.341, -6.44, 21.042], [-4.954, -8.383, 21.034], [-9.308, -10.32, 21.048], [-1.456, -0.021, 22.228], [-5.807, -1.952, 22.217], [-2.43, -3.885, 22.206], [-6.789, -5.82, 22.182], [-3.404, -7.761, 22.18], [-7.758, -9.696, 22.189], [-4.366, -11.635, 22.202], [-8.712, -13.566, 22.22], [-6.806, -14.11, 22.629], [-7.289, -0.564, 22.631], [-3.905, -2.496, 22.633], [-8.266, -4.43, 22.603], [-4.884, -6.367, 22.57], [-9.238, -8.304, 22.575], [-5.851, -10.243, 22.569], [-10.196, -12.177, 22.599], [-4.386, -13.694, 22.748], [-4.868, -0.146, 22.747], [-1.484, -2.077, 22.741], [-5.842, -4.008, 22.713], [-2.463, -5.945, 22.714], [-6.817, -7.883, 22.71], [-3.43, -9.825, 22.717], [-7.777, -11.76, 22.74], [-5.872, -12.31, 23.137], [-10.219, -14.238, 23.151], [-2.965, -0.692, 23.161], [-7.318, -2.62, 23.14], [-3.942, -4.552, 23.12], [-8.301, -6.492, 23.106], [-4.915, -8.433, 23.097], [-9.267, -10.372, 23.118], [-1.409, -0.072, 24.304], [-5.76, -2.007, 24.287], [-2.389, -3.94, 24.279], [-6.746, -5.866, 24.239], [-3.363, -7.813, 24.239], [-7.716, -9.741, 24.25], [-4.318, -11.684, 24.27], [-8.666, -13.619, 24.295], [-7.308, -15.116, 24.638], [-7.783, -1.558, 24.624], [-4.402, -3.499, 24.623], [-8.77, -5.433, 24.596], [-5.396, -7.382, 24.56], [-9.752, -9.323, 24.579], [-6.366, -11.26, 24.58], [-10.702, -13.185, 24.611], [-6.214, -13.293, 24.924], [-10.564, -15.218, 24.928], [-3.297, -1.675, 24.934], [-7.68, -3.598, 24.892], [-4.285, -5.553, 24.855], [-8.648, -7.482, 24.856], [-5.27, -9.431, 24.848], [-9.601, -11.368, 24.888], [-0.456, -0.461, 26.086], [-4.798, -2.382, 26.068], [-1.43, -4.314, 26.052], [-5.788, -6.271, 25.989], [-2.405, -8.201, 26.008], [-6.769, -10.163, 26.012], [-3.366, -12.089, 26.055], [-7.715, -14.013, 26.081], [-4.284, -13.882, 26.492], [-4.758, -0.33, 26.482], [-1.377, -2.255, 26.5], [-5.73, -4.184, 26.391], [-2.351, -6.125, 26.399], [-6.716, -8.077, 26.382], [-3.325, -10.011, 26.367], [-7.68, -11.956, 26.457], [-6.234, -15.408, 26.629], [-6.722, -1.858, 26.585], [-3.34, -3.796, 26.608], [-7.705, -5.728, 26.531], [-4.321, -7.683, 26.529], [-8.679, -9.608, 26.546], [-5.276, -11.556, 26.565], [-9.635, -13.476, 26.606], [-6.206, -13.351, 27.022], [-10.543, -15.279, 27.017], [-3.275, -1.728, 27.034], [-7.64, -3.658, 26.959], [-4.266, -5.607, 26.91], [-8.637, -7.53, 26.924], [-5.255, -9.5, 26.905], [-9.608, -11.407, 26.974]]}, "structure_relaxed_in_r2scan": {"lattice_angstrom": [[-7.738, 0.0, 0.0], [-3.869, -15.477, 0.0], [2.162, 2.514, 41.922]], "species": ["Ni", "Ni", "Ni", "Ni", "Ni", "Ni", "Ni", "Ni", "B", "B", "B", "B", "B", "B", "B", "B", "Ni", "Ni", "Ni", "Ni", "Ni", "Ni", "Ni", "Ni", "Ni", "B", "B", "B", "B", "B", "B", "B", "B", "Ni", "Ni", "Ni", "Ni", "Ni", "Ni", "Ni", "Ni", "Ni", "Ni", "Ni", "Ni", "Ni", "Ni", "Ni", "P", "P", "P", "P", "P", "P", "P", "Ni", "Ni", "P", "Al", "Al", "Al", "Al", "Al", "Al", "Al", "Al", "P", "P", "P", "P", "P", "P", "P", "P", "Al", "Al", "Al", "Al", "Al", "Al", "Al", "Al", "P", "P", "P", "P", "P", "P", "P", "P", "Al", "Al", "Al", "Al", "Al", "Al", "Al", "Al", "P", "P", "P", "P", "P", "P", "P", "P", "Al", "Al", "Al", "Al", "Al", "Al", "Al", "Al", "P", "P", "P", "P", "P", "P", "P", "P", "Al", "Al", "Al", "Al", "Al", "Al", "Al", "Al", "P", "P", "P", "P", "P", "P", "P", "P", "Al", "Al", "Al", "Al", "Al", "Al", "Al", "Al", "P", "P", "P", "P", "P", "P", "P", "P", "Al", "Al", "Al", "Al", "Al", "Al", "Al", "Al", "P", "P", "P", "P", "P", "P", "P", "P", "Al", "Al", "Al", "Al", "Al", "Al", "Al", "Al", "Ni", "P", "P", "P", "P", "P", "P", "P", "P", "Ni", "B", "Ni", "Ni", "Ni", "Ni", "Ni", "Ni", "Ni", "Ni", "B", "B", "B", "B", "Ni", "Ni", "B", "Ni", "B", "Ni", "Ni", "Ni", "Ni", "B", "B", "B", "B", "B", "B", "B", "B", "Ni", "Ni", "Ni", "Ni", "Ni", "Ni", "Ni", "Ni", "Ni", "Ni", "Ni", "Ni", "Ni", "Ni", "Ni", "Ni", "B", "B", "B", "B", "B", "B", "B", "B", "Ni", "Ni", "Ni", "Ni", "Ni", "Ni", "Ni", "Ni", "B", "B", "B", "B", "B", "B", "B", "B", "Ni", "Ni", "Ni", "Ni", "Ni", "Ni", "Ni", "Ni", "B", "B", "B", "B", "B", "B", "B", "B", "Ni", "Ni", "Ni", "Ni", "Ni", "Ni", "Ni", "Ni", "Ni", "Ni", "Ni", "Ni", "Ni", "Ni", "Ni", "Ni", "B", "B", "B", "B", "B", "B", "B", "B", "Ni", "Ni", "Ni", "Ni", "Ni", "Ni", "Ni", "Ni", "B", "B", "B", "B", "B", "B", "B", "B", "Ni", "Ni", "Ni", "Ni", "Ni", "Ni", "Ni", "Ni", "B", "B", "B", "B", "B", "B", "B", "B", "Ni", "Ni", "Ni", "Ni", "Ni", "Ni", "Ni", "Ni", "Ni", "Ni", "Ni", "Ni", "Ni", "Ni", "Ni", "Ni", "B", "B", "B", "B", "B", "B", "B", "B", "Ni", "Ni", "Ni", "Ni", "Ni", "Ni", "Ni", "Ni", "B", "B", "B", "B", "B", "B", "B", "B", "Ni", "Ni", "Ni", "Ni", "Ni", "Ni", "Ni", "Ni", "B", "B", "B", "B", "B", "B", "B", "B", "Ni", "Ni", "Ni", "Ni", "Ni", "Ni", "Ni", "Ni", "Ni", "Ni", "Ni", "Ni", "Ni", "Ni", "Ni", "Ni", "B", "B", "B", "B", "B", "B", "B", "B"], "cartesian_positions_angstrom": [[-7.96, -8.847, -13.881], [-8.968, -12.762, -13.888], [-4.605, -10.797, -13.878], [-6.976, -4.957, -13.763], [-6.025, -1.136, -13.753], [-3.56, -6.914, -13.776], [-2.616, -3.064, -13.749], [-5.569, -14.675, -13.769], [-6.921, -6.992, -13.568], [-7.895, -10.929, -13.615], [-5.927, -3.152, -13.398], [-2.54, -5.073, -13.437], [-3.512, -8.94, -13.536], [-1.585, -1.212, -13.434], [-4.524, -12.836, -13.508], [-8.863, -14.79, -13.449], [-6.53, -12.485, -13.282], [-8.884, -6.532, -13.187], [-9.911, -10.467, -13.266], [-5.49, -8.364, -13.222], [-10.909, -14.352, -13.175], [-7.933, -2.667, -13.098], [-3.617, -0.833, -13.1], [-4.555, -4.644, -13.046], [-6.434, -10.313, -12.243], [-8.366, -9.812, -12.13], [-7.291, -5.921, -11.984], [-5.065, -11.753, -12.088], [-9.394, -13.678, -12.058], [-2.07, -0.108, -11.947], [-4.003, -7.826, -11.928], [-6.377, -2.063, -11.906], [-2.997, -3.969, -11.923], [-7.479, -14.235, -11.741], [-2.114, -8.386, -11.867], [-3.169, -12.249, -11.734], [-8.824, -4.506, -11.694], [-0.173, -0.639, -11.588], [-7.4, -8.003, -11.665], [-8.461, -11.9, -11.747], [-4.063, -9.906, -11.653], [-5.514, -0.295, -11.455], [-6.404, -4.163, -11.463], [-3.003, -6.077, -11.484], [-2.079, -2.195, -11.474], [-5.072, -13.776, -11.446], [-4.51, -2.63, -11.304], [-5.46, -6.502, -11.309], [-8.751, -6.606, -10.716], [-9.898, -10.423, -10.773], [-5.599, -8.735, -10.693], [-10.852, -14.239, -10.61], [-7.898, -2.722, -10.536], [-3.565, -0.76, -10.546], [-4.382, -4.722, -10.467], [-7.699, -10.169, -10.226], [-5.524, -11.562, -10.141], [-7.427, -12.715, -10.071], [-5.872, -1.979, -9.28], [-1.983, -1.891, -9.024], [-5.438, -13.633, -8.995], [-2.347, -5.765, -8.999], [-5.969, -5.771, -8.995], [-9.371, -13.573, -8.822], [-9.179, -9.73, -8.546], [-6.283, -9.613, -8.525], [-2.074, -3.84, -7.633], [-5.58, -11.648, -7.54], [-1.768, -0.021, -7.575], [-5.94, -3.813, -7.632], [-5.672, -0.13, -7.621], [-2.107, -7.691, -7.556], [-5.914, -7.592, -7.444], [-9.628, -11.707, -7.395], [-7.649, -15.497, -6.194], [-7.614, -11.64, -6.174], [-7.877, -7.693, -6.146], [-3.72, -15.485, -6.176], [-3.789, -11.61, -6.077], [-3.955, -7.735, -6.122], [-3.991, -3.868, -6.204], [-7.829, -3.855, -6.207], [-7.738, -13.542, -4.788], [-7.738, -9.673, -4.788], [-7.738, -5.804, -4.788], [-3.869, -13.542, -4.788], [-3.869, -9.673, -4.788], [-3.869, -5.804, -4.788], [-3.869, -1.935, -4.788], [-7.738, -1.935, -4.788], [-1.935, -1.935, -3.42], [-5.804, -13.542, -3.42], [-5.804, -9.673, -3.42], [-5.804, -1.935, -3.42], [-9.673, -13.542, -3.42], [-9.673, -9.673, -3.42], [-1.935, -5.804, -3.42], [-5.804, -5.804, -3.42], [-1.935, 0.0, -2.052], [-5.804, -11.608, -2.052], [-5.804, -7.738, -2.052], [-5.804, 0.0, -2.052], [-9.673, -11.608, -2.052], [-1.935, -7.738, -2.052], [-1.935, -3.869, -2.052], [-5.804, -3.869, -2.052], [-7.738, -3.869, -0.684], [-3.869, -15.477, -0.684], [-3.869, -11.608, -0.684], [-3.869, -3.869, -0.684], [-7.738, -15.477, -0.684], [-7.738, -11.608, -0.684], [-7.738, -7.738, -0.684], [-3.869, -7.738, -0.684], [-7.738, -1.935, 0.684], [-3.869, -13.542, 0.684], [-3.869, -9.673, 0.684], [-3.869, -1.935, 0.684], [-7.738, -13.542, 0.684], [-7.738, -9.673, 0.684], [-7.738, -5.804, 0.684], [-3.869, -5.804, 0.684], [-5.804, -5.804, 2.052], [-5.804, -1.935, 2.052], [-9.673, -13.542, 2.052], [-1.935, -5.804, 2.052], [-1.935, -1.935, 2.052], [-5.804, -13.542, 2.052], [-5.804, -9.673, 2.052], [-9.673, -9.673, 2.052], [-5.804, -3.869, 3.42], [-9.673, -15.477, 3.42], [-9.673, -11.608, 3.42], [-1.935, -3.869, 3.42], [-5.804, -15.477, 3.42], [-5.804, -11.608, 3.42], [-5.804, -7.738, 3.42], [-1.935, -7.738, 3.42], [-3.869, -7.738, 4.788], [-3.869, -3.869, 4.788], [-7.738, -15.477, 4.788], [-7.738, -7.738, 4.788], [-7.738, -3.869, 4.788], [-3.869, -15.477, 4.788], [-3.869, -11.608, 4.788], [-7.738, -11.608, 4.788], [-3.858, -5.809, 6.174], [-3.887, -1.947, 6.144], [-7.749, -13.541, 6.111], [-7.763, -5.809, 6.228], [-7.811, -1.944, 6.196], [-3.922, -13.529, 6.138], [-3.84, -9.661, 6.142], [-7.656, -9.66, 6.148], [-9.694, -13.536, 7.427], [-9.614, -9.658, 7.453], [-5.821, -1.916, 7.487], [-5.858, -13.492, 7.516], [-5.776, -5.812, 7.564], [-5.73, -9.605, 7.561], [-2.03, -1.986, 7.617], [-1.984, -5.856, 7.649], [-9.564, -11.608, 8.757], [-9.808, -15.442, 8.794], [-6.011, -15.427, 8.856], [-5.839, -3.826, 8.906], [-5.769, -11.548, 8.901], [-9.651, -7.856, 8.971], [-5.634, -7.696, 9.024], [-2.154, -3.928, 9.054], [-0.17, -0.106, 10.12], [-3.735, -11.83, 10.094], [-7.793, -3.93, 10.189], [-7.952, -15.091, 10.195], [-7.728, -11.264, 10.227], [-7.64, -7.76, 10.259], [-3.772, -8.099, 10.598], [-4.355, -3.965, 10.718], [-2.189, -3.641, 11.374], [-0.694, -1.958, 11.459], [-3.838, -13.734, 11.474], [-7.56, -13.133, 11.718], [-7.172, -5.581, 11.82], [-3.27, -10.323, 11.829], [-7.373, -9.53, 11.885], [-2.239, -6.826, 12.059], [-4.529, -0.96, 12.066], [-8.909, -11.137, 12.575], [-5.599, -4.768, 12.66], [-7.919, -7.496, 12.67], [-4.977, -9.065, 12.668], [-7.09, -3.362, 12.727], [-3.66, -5.258, 12.713], [-9.99, -14.94, 12.777], [-5.561, -13.159, 12.75], [-2.521, -1.491, 12.804], [-4.581, -3.018, 13.066], [-4.531, -11.158, 13.134], [-3.766, -7.471, 13.11], [-8.892, -13.181, 13.185], [-6.039, -1.561, 13.19], [-8.919, -5.111, 13.251], [-5.624, -6.73, 13.284], [-5.471, -15.161, 13.338], [-10.888, -12.704, 13.352], [-2.533, -3.57, 13.31], [-2.175, -8.865, 13.287], [-7.478, -14.744, 13.367], [-6.533, -10.913, 13.368], [-7.981, -1.102, 13.442], [-9.346, -12.05, 14.492], [-7.406, -4.351, 14.493], [-8.408, -8.24, 14.533], [-5.059, -10.112, 14.514], [-6.438, -0.447, 14.568], [-3.086, -2.441, 14.563], [-4.066, -6.28, 14.528], [-5.986, -13.984, 14.606], [-5.485, -4.842, 14.871], [-6.512, -8.734, 14.91], [-3.118, -10.699, 14.894], [-4.076, -14.566, 14.93], [-1.154, -3.003, 14.912], [-4.526, -1.042, 14.979], [-7.452, -12.641, 14.951], [-2.143, -6.853, 14.951], [-4.089, -8.343, 14.994], [-7.46, -6.409, 15.015], [-6.454, -2.544, 15.063], [-5.037, -12.19, 15.074], [-9.367, -14.144, 15.099], [-8.435, -10.274, 15.032], [-3.063, -4.507, 15.115], [-2.112, -0.611, 15.174], [-8.894, -5.052, 15.4], [-5.584, -6.944, 15.382], [-9.915, -8.906, 15.394], [-10.86, -12.744, 15.44], [-4.557, -3.079, 15.439], [-6.549, -10.806, 15.432], [-7.483, -14.688, 15.499], [-7.928, -1.155, 15.493], [-5.924, -14.037, 16.636], [-6.395, -0.496, 16.629], [-3.02, -2.466, 16.623], [-7.369, -4.391, 16.557], [-4.026, -6.345, 16.568], [-8.365, -8.271, 16.568], [-4.979, -10.164, 16.578], [-9.324, -12.104, 16.595], [-7.965, -13.615, 16.954], [-0.682, -0.074, 16.956], [-5.04, -2.008, 16.935], [-1.639, -3.946, 16.915], [-6.026, -5.882, 16.908], [-2.635, -7.817, 16.911], [-7.0, -9.746, 16.907], [-3.614, -11.68, 16.909], [-6.863, -11.786, 17.22], [-3.478, -13.721, 17.217], [-3.938, -0.191, 17.249], [-0.573, -2.127, 17.224], [-4.939, -4.057, 17.194], [-1.559, -5.98, 17.194], [-5.92, -7.907, 17.193], [-2.527, -9.858, 17.188], [-4.987, -14.453, 18.4], [-5.469, -0.916, 18.394], [-2.091, -2.847, 18.387], [-6.449, -4.775, 18.36], [-3.075, -6.712, 18.35], [-7.421, -8.651, 18.356], [-4.04, -10.588, 18.355], [-8.39, -12.516, 18.375], [-4.948, -12.399, 18.782], [-9.298, -14.331, 18.785], [-2.036, -0.795, 18.799], [-6.394, -2.724, 18.788], [-3.015, -4.659, 18.773], [-7.375, -6.587, 18.75], [-3.99, -8.528, 18.748], [-8.342, -10.46, 18.753], [-6.912, -13.91, 18.907], [-7.392, -0.375, 18.899], [-4.009, -2.315, 18.894], [-8.366, -4.245, 18.854], [-4.99, -6.178, 18.858], [-9.342, -8.108, 18.85], [-5.955, -10.045, 18.872], [-10.304, -11.976, 18.882], [-6.864, -11.853, 19.291], [-3.469, -13.791, 19.301], [-3.951, -0.252, 19.312], [-0.566, -2.19, 19.301], [-4.93, -4.125, 19.276], [-1.55, -6.054, 19.267], [-5.908, -7.987, 19.262], [-2.518, -9.92, 19.268], [-4.989, -14.526, 20.46], [-5.47, -0.981, 20.457], [-2.082, -2.919, 20.448], [-6.454, -4.844, 20.425], [-3.068, -6.78, 20.417], [-7.428, -8.714, 20.422], [-4.04, -10.65, 20.428], [-8.387, -12.585, 20.447], [-3.906, -12.702, 20.74], [-8.256, -14.635, 20.752], [-1.008, -1.096, 20.752], [-5.368, -3.028, 20.734], [-1.99, -4.964, 20.729], [-6.341, -6.894, 20.716], [-2.951, -8.833, 20.716], [-7.294, -10.767, 20.732], [-5.934, -12.276, 21.071], [-10.276, -14.204, 21.085], [-3.021, -0.659, 21.094], [-7.374, -2.576, 21.085], [-3.994, -4.508, 21.062], [-8.355, -6.445, 21.048], [-4.971, -8.387, 21.038], [-9.322, -10.335, 21.052], [-1.449, -0.023, 22.233], [-5.799, -1.949, 22.226], [-2.425, -3.882, 22.217], [-6.786, -5.814, 22.187], [-3.4, -7.756, 22.177], [-7.755, -9.695, 22.184], [-4.36, -11.635, 22.199], [-8.704, -13.567, 22.222], [-6.802, -14.128, 22.653], [-7.285, -0.581, 22.665], [-3.9, -2.51, 22.669], [-8.264, -4.443, 22.642], [-4.884, -6.377, 22.604], [-9.237, -8.319, 22.598], [-5.851, -10.258, 22.586], [-10.195, -12.194, 22.624], [-4.388, -13.689, 22.732], [-4.87, -0.141, 22.731], [-1.486, -2.074, 22.728], [-5.845, -4.001, 22.688], [-2.466, -5.937, 22.689], [-6.821, -7.872, 22.687], [-3.436, -9.815, 22.696], [-7.781, -11.754, 22.727], [-5.875, -12.319, 23.14], [-10.223, -14.248, 23.157], [-2.969, -0.703, 23.168], [-7.319, -2.632, 23.148], [-3.948, -4.56, 23.126], [-8.304, -6.498, 23.107], [-4.92, -8.436, 23.095], [-9.276, -10.38, 23.118], [-1.395, -0.066, 24.305], [-5.744, -2.009, 24.293], [-2.378, -3.942, 24.288], [-6.734, -5.859, 24.246], [-3.354, -7.8, 24.235], [-7.707, -9.727, 24.238], [-4.303, -11.674, 24.264], [-8.651, -13.616, 24.295], [-7.281, -15.103, 24.639], [-7.752, -1.542, 24.627], [-4.373, -3.482, 24.638], [-8.74, -5.412, 24.608], [-5.372, -7.36, 24.565], [-9.735, -9.309, 24.574], [-6.343, -11.245, 24.568], [-10.676, -13.172, 24.611], [-6.201, -13.287, 24.93], [-10.547, -15.211, 24.94], [-3.281, -1.665, 24.952], [-7.672, -3.583, 24.913], [-4.273, -5.535, 24.875], [-8.642, -7.464, 24.859], [-5.261, -9.416, 24.846], [-9.584, -11.365, 24.89], [-0.465, -0.462, 26.098], [-4.801, -2.371, 26.091], [-1.433, -4.302, 26.078], [-5.795, -6.255, 26.007], [-2.417, -8.196, 26.004], [-6.786, -10.17, 25.998], [-3.379, -12.093, 26.061], [-7.724, -14.013, 26.094], [-4.291, -13.893, 26.52], [-4.762, -0.336, 26.522], [-1.384, -2.262, 26.554], [-5.734, -4.18, 26.431], [-2.356, -6.128, 26.422], [-6.722, -8.082, 26.384], [-3.336, -10.016, 26.368], [-7.69, -11.972, 26.474], [-6.246, -15.395, 26.6], [-6.73, -1.849, 26.563], [-3.347, -3.789, 26.602], [-7.712, -5.719, 26.526], [-4.334, -7.671, 26.51], [-8.696, -9.601, 26.513], [-5.289, -11.545, 26.534], [-9.647, -13.47, 26.589], [-6.199, -13.345, 27.03], [-10.544, -15.281, 27.03], [-3.278, -1.719, 27.058], [-7.644, -3.655, 26.984], [-4.277, -5.602, 26.926], [-8.644, -7.539, 26.915], [-5.261, -9.501, 26.89], [-9.617, -11.407, 26.973]]}}, {"contact_face": "(001)", "contact_strains_percent": [3.3, -5.2], "area_angstrom2": 89.8, "formula": "Al48B53Ni86P54", "electron_barrier_eV": 0.51, "hole_barrier_eV": 1.75, "interface_energy_J_per_m2": 1.15, "rough_electron_barriers_at_the_semiconductors_upper_and_lower_faces_from_the_field_in_its_middle_eV": [0.77, 0.25], "depth_of_the_deepest_atom_whose_bonding_differs_from_the_bulks_angstrom": 4.1, "k_mesh": [4, 2, 1], "largest_force_eV_per_angstrom": 0.061, "relaxation_settled": true, "thickest_mixed_layer_angstrom": 0.8, "contact_atoms": 139, "contact_atoms_over_3.6_angstrom_from_the_semiconductors": 79, "structure_from_the_learned_potential": {"lattice_angstrom": [[7.738, 0.0, 0.0], [0.0, 11.608, 0.0], [0.129, -4.604, 35.646]], "species": ["Ni", "Ni", "Ni", "Ni", "Ni", "Ni", "B", "B", "B", "B", "B", "B", "Ni", "Ni", "Ni", "Ni", "Ni", "Ni", "B", "B", "B", "B", "B", "B", "Ni", "Ni", "Ni", "Ni", "Ni", "Ni", "Ni", "Ni", "Ni", "Ni", "Ni", "Ni", "P", "P", "P", "P", "P", "P", "Ni", "Ni", "Al", "Al", "Al", "Al", "Al", "Al", "P", "P", "P", "P", "P", "P", "Al", "Al", "Al", "Al", "Al", "Al", "P", "P", "P", "P", "P", "P", "Al", "Al", "Al", "Al", "Al", "Al", "P", "P", "P", "P", "P", "P", "Al", "Al", "Al", "Al", "Al", "Al", "P", "P", "P", "P", "P", "P", "Al", "Al", "Al", "Al", "Al", "Al", "P", "P", "P", "P", "P", "P", "Al", "Al", "Al", "Al", "Al", "Al", "P", "P", "P", "P", "P", "P", "Al", "Al", "Al", "Al", "Al", "Al", "P", "P", "P", "P", "P", "P", "Al", "Al", "Al", "Al", "Al", "Al", "P", "P", "P", "P", "P", "P", "Ni", "Ni", "Ni", "Ni", "Ni", "Ni", "Ni", "Ni", "Ni", "Ni", "Ni", "Ni", "B", "B", "B", "B", "B", "Ni", "Ni", "Ni", "Ni", "Ni", "Ni", "B", "B", "B", "B", "B", "B", "Ni", "Ni", "Ni", "Ni", "Ni", "Ni", "B", "B", "B", "B", "B", "B", "Ni", "Ni", "Ni", "Ni", "Ni", "Ni", "Ni", "Ni", "Ni", "Ni", "Ni", "Ni", "B", "B", "B", "B", "B", "B", "Ni", "Ni", "Ni", "Ni", "Ni", "Ni", "B", "B", "B", "B", "B", "B", "Ni", "Ni", "Ni", "Ni", "Ni", "Ni", "B", "B", "B", "B", "B", "B", "Ni", "Ni", "Ni", "Ni", "Ni", "Ni", "Ni", "Ni", "Ni", "Ni", "Ni", "Ni", "B", "B", "B", "B", "B", "B"], "cartesian_positions_angstrom": [[2.806, 7.498, -13.921], [6.67, 7.441, -13.894], [0.402, 11.362, -13.856], [4.318, 11.408, -13.845], [5.432, 3.618, -13.812], [1.546, 3.659, -13.809], [0.821, 8.172, -13.684], [4.704, 8.164, -13.655], [3.474, 4.235, -13.543], [2.352, 0.388, -13.528], [7.352, 4.314, -13.481], [6.245, 0.357, -13.441], [2.322, 9.834, -13.341], [6.193, 9.8, -13.294], [4.52, 6.025, -13.204], [7.426, 2.106, -13.171], [0.807, 6.056, -13.189], [3.407, 2.139, -13.131], [1.815, 7.785, -12.214], [1.472, 11.311, -12.141], [5.652, 7.633, -12.161], [6.397, 3.52, -12.048], [5.356, 11.174, -12.046], [2.466, 3.684, -12.021], [5.463, 1.663, -11.856], [6.426, 5.572, -11.846], [3.717, 8.024, -11.662], [7.626, 7.955, -11.643], [4.424, 4.019, -11.594], [3.367, 11.59, -11.592], [0.555, 4.047, -11.53], [7.342, 11.549, -11.459], [1.614, 1.694, -11.442], [2.428, 5.802, -11.318], [1.777, 9.547, -11.097], [5.668, 9.347, -11.027], [4.476, 6.098, -10.713], [7.402, 2.13, -10.617], [0.303, 6.056, -10.476], [3.788, 1.909, -10.434], [3.729, 9.79, -10.163], [7.618, 9.69, -10.157], [5.171, -0.017, -9.996], [2.544, 3.684, -9.98], [6.091, 5.872, -9.002], [1.654, 1.757, -9.013], [2.096, 5.85, -8.937], [5.738, 2.082, -8.933], [1.847, 9.618, -8.708], [5.776, 9.597, -8.661], [1.962, 3.818, -7.647], [5.727, 0.077, -7.566], [5.81, 3.971, -7.578], [1.863, 11.613, -7.496], [1.995, 7.666, -7.459], [5.848, 7.651, -7.437], [3.83, 0.021, -6.146], [3.86, 3.874, -6.182], [3.909, 7.72, -6.098], [-0.066, 0.012, -6.146], [0.021, 3.875, -6.202], [0.044, 7.72, -6.105], [3.869, 1.935, -4.788], [3.869, 5.804, -4.788], [3.869, 9.673, -4.788], [0.0, 1.935, -4.788], [0.0, 5.804, -4.788], [0.0, 9.673, -4.788], [5.804, 9.673, -3.42], [5.804, 1.935, -3.42], [5.804, 5.804, -3.42], [1.935, 9.673, -3.42], [1.935, 1.935, -3.42], [1.935, 5.804, -3.42], [5.804, 11.608, -2.052], [5.804, 3.869, -2.052], [5.804, 7.738, -2.052], [1.935, 11.608, -2.052], [1.935, 3.869, -2.052], [1.935, 7.738, -2.052], [0.0, 7.738, -0.684], [0.0, 0.0, -0.684], [0.0, 3.869, -0.684], [3.869, 7.738, -0.684], [3.869, 0.0, -0.684], [3.869, 3.869, -0.684], [0.0, 9.673, 0.684], [0.0, 1.935, 0.684], [0.0, 5.804, 0.684], [3.869, 9.673, 0.684], [3.869, 1.935, 0.684], [3.869, 5.804, 0.684], [1.935, 5.804, 2.052], [1.935, 9.673, 2.052], [1.935, 1.935, 2.052], [5.804, 5.804, 2.052], [5.804, 9.673, 2.052], [5.804, 1.935, 2.052], [1.935, 7.738, 3.42], [1.935, 11.608, 3.42], [1.935, 3.869, 3.42], [5.804, 7.738, 3.42], [5.804, 11.608, 3.42], [5.804, 3.869, 3.42], [3.869, 3.869, 4.788], [3.869, 7.738, 4.788], [3.869, 0.0, 4.788], [7.738, 3.869, 4.788], [7.738, 7.738, 4.788], [7.738, 0.0, 4.788], [3.897, 5.794, 6.163], [3.798, 9.678, 6.159], [3.92, 1.939, 6.172], [7.765, 5.796, 6.16], [7.656, 9.678, 6.166], [7.79, 1.937, 6.17], [1.849, 9.685, 7.512], [1.964, 5.759, 7.524], [5.838, 5.772, 7.529], [5.709, 9.711, 7.535], [5.866, 1.958, 7.542], [1.996, 1.934, 7.545], [1.716, 7.72, 8.845], [5.568, 7.736, 8.85], [1.938, 11.593, 8.902], [5.798, 0.035, 8.934], [2.154, 3.856, 8.941], [6.04, 3.867, 8.949], [7.483, 7.682, 10.174], [3.604, 7.629, 10.211], [3.864, 0.053, 10.324], [0.004, 0.072, 10.317], [4.142, 3.877, 10.389], [0.284, 3.843, 10.431], [6.805, 5.822, 11.585], [0.167, 9.652, 11.603], [4.045, 9.645, 11.617], [1.354, 1.893, 11.6], [2.956, 5.728, 11.624], [5.156, 2.239, 11.896], [3.266, 1.299, 12.337], [7.096, 1.377, 12.412], [0.968, 5.309, 12.485], [4.876, 5.407, 12.506], [2.06, 9.186, 12.575], [5.941, 9.194, 12.586], [0.044, 7.62, 12.658], [3.896, 7.639, 12.66], [1.226, 11.486, 12.802], [5.108, 11.491, 12.82], [6.612, 3.762, 12.833], [2.87, 3.676, 12.91], [0.781, 3.295, 12.888], [3.123, 10.957, 12.959], [6.986, 10.98, 12.945], [5.792, 7.178, 13.026], [1.921, 7.164, 13.027], [5.312, 2.011, 14.112], [2.905, 5.82, 14.134], [1.534, 1.929, 14.144], [6.777, 5.827, 14.153], [0.224, 9.656, 14.194], [4.092, 9.644, 14.205], [2.156, 10.328, 14.491], [6.024, 10.334, 14.486], [7.313, 2.611, 14.455], [4.832, 6.442, 14.486], [0.961, 6.45, 14.496], [3.444, 2.63, 14.578], [3.4, 0.423, 14.73], [7.26, 0.432, 14.721], [0.864, 4.26, 14.728], [4.709, 4.282, 14.742], [2.149, 8.144, 14.802], [6.02, 8.149, 14.805], [6.41, 1.821, 15.876], [0.023, 5.692, 15.912], [1.273, 9.55, 15.944], [2.538, 1.8, 15.93], [3.887, 5.701, 15.913], [5.144, 9.555, 15.945], [5.337, 11.591, 16.244], [6.639, 3.856, 16.224], [0.214, 7.73, 16.304], [1.464, 11.59, 16.238], [2.774, 3.856, 16.26], [4.082, 7.73, 16.303], [4.535, 2.293, 16.456], [5.866, 6.172, 16.479], [7.126, 10.048, 16.506], [0.657, 2.295, 16.466], [1.995, 6.168, 16.471], [3.251, 10.042, 16.512], [3.449, 0.457, 16.823], [4.759, 4.34, 16.809], [6.06, 8.207, 16.862], [7.315, 0.471, 16.804], [0.877, 4.335, 16.808], [2.189, 8.204, 16.866], [6.453, 1.858, 17.968], [0.044, 5.744, 17.998], [1.327, 9.612, 18.025], [2.587, 1.849, 17.989], [3.916, 5.747, 17.996], [5.198, 9.618, 18.012], [6.453, 11.291, 18.265], [7.747, 3.534, 18.235], [1.337, 7.417, 18.29], [2.585, 11.284, 18.277], [3.881, 3.544, 18.236], [5.205, 7.42, 18.286], [4.508, 0.363, 18.602], [5.815, 4.244, 18.569], [7.133, 8.135, 18.62], [0.636, 0.362, 18.594], [1.942, 4.245, 18.564], [3.262, 8.137, 18.624], [6.762, 2.883, 19.688], [0.373, 6.79, 19.733], [1.627, 10.652, 19.757], [2.9, 2.897, 19.684], [4.252, 6.787, 19.739], [5.5, 10.642, 19.754], [4.781, 2.421, 20.08], [6.149, 6.316, 20.085], [7.4, 10.176, 20.171], [0.909, 2.418, 20.067], [2.269, 6.32, 20.052], [3.526, 10.176, 20.17], [6.557, 0.823, 20.264], [0.136, 4.699, 20.281], [1.467, 8.601, 20.328], [2.694, 0.833, 20.299], [4.023, 4.722, 20.282], [5.333, 8.598, 20.277], [4.593, 0.391, 20.704], [5.897, 4.254, 20.628], [7.229, 8.132, 20.716], [0.715, 0.414, 20.709], [2.026, 4.281, 20.597], [3.376, 8.138, 20.713]]}, "structure_relaxed_in_r2scan": {"lattice_angstrom": [[7.738, 0.0, 0.0], [0.0, 11.608, 0.0], [0.122, -4.587, 35.629]], "species": ["Ni", "Ni", "Ni", "Ni", "Ni", "Ni", "B", "B", "B", "B", "B", "B", "Ni", "Ni", "Ni", "Ni", "Ni", "Ni", "B", "B", "B", "B", "B", "B", "Ni", "Ni", "Ni", "Ni", "Ni", "Ni", "Ni", "Ni", "Ni", "Ni", "Ni", "Ni", "P", "P", "P", "P", "P", "P", "Ni", "Ni", "Al", "Al", "Al", "Al", "Al", "Al", "P", "P", "P", "P", "P", "P", "Al", "Al", "Al", "Al", "Al", "Al", "P", "P", "P", "P", "P", "P", "Al", "Al", "Al", "Al", "Al", "Al", "P", "P", "P", "P", "P", "P", "Al", "Al", "Al", "Al", "Al", "Al", "P", "P", "P", "P", "P", "P", "Al", "Al", "Al", "Al", "Al", "Al", "P", "P", "P", "P", "P", "P", "Al", "Al", "Al", "Al", "Al", "Al", "P", "P", "P", "P", "P", "P", "Al", "Al", "Al", "Al", "Al", "Al", "P", "P", "P", "P", "P", "P", "Al", "Al", "Al", "Al", "Al", "Al", "P", "P", "P", "P", "P", "P", "Ni", "Ni", "Ni", "Ni", "Ni", "Ni", "Ni", "Ni", "Ni", "Ni", "Ni", "Ni", "B", "B", "B", "B", "B", "Ni", "Ni", "Ni", "Ni", "Ni", "Ni", "B", "B", "B", "B", "B", "B", "Ni", "Ni", "Ni", "Ni", "Ni", "Ni", "B", "B", "B", "B", "B", "B", "Ni", "Ni", "Ni", "Ni", "Ni", "Ni", "Ni", "Ni", "Ni", "Ni", "Ni", "Ni", "B", "B", "B", "B", "B", "B", "Ni", "Ni", "Ni", "Ni", "Ni", "Ni", "B", "B", "B", "B", "B", "B", "Ni", "Ni", "Ni", "Ni", "Ni", "Ni", "B", "B", "B", "B", "B", "B", "Ni", "Ni", "Ni", "Ni", "Ni", "Ni", "Ni", "Ni", "Ni", "Ni", "Ni", "Ni", "B", "B", "B", "B", "B", "B"], "cartesian_positions_angstrom": [[2.796, 7.494, -13.895], [6.663, 7.444, -13.88], [0.413, 11.347, -13.848], [4.328, 11.386, -13.84], [5.442, 3.613, -13.812], [1.569, 3.658, -13.799], [0.823, 8.192, -13.663], [4.708, 8.187, -13.646], [3.496, 4.21, -13.525], [2.359, 0.362, -13.554], [7.367, 4.288, -13.469], [6.246, 0.354, -13.454], [2.334, 9.84, -13.318], [6.213, 9.809, -13.281], [4.507, 6.015, -13.196], [7.443, 2.094, -13.153], [0.805, 6.055, -13.182], [3.417, 2.129, -13.108], [1.797, 7.753, -12.175], [1.468, 11.316, -12.131], [5.635, 7.632, -12.152], [6.404, 3.51, -12.031], [5.362, 11.169, -12.046], [2.478, 3.665, -12.0], [5.481, 1.633, -11.822], [6.424, 5.546, -11.84], [3.7, 8.032, -11.662], [7.603, 7.956, -11.649], [4.434, 4.006, -11.584], [3.36, 11.587, -11.592], [0.567, 4.041, -11.517], [7.344, 11.559, -11.462], [1.622, 1.7, -11.415], [2.452, 5.765, -11.346], [1.769, 9.543, -11.086], [5.663, 9.354, -11.02], [4.478, 6.114, -10.729], [7.399, 2.122, -10.622], [0.312, 6.07, -10.496], [3.767, 1.894, -10.455], [3.727, 9.782, -10.149], [7.611, 9.692, -10.151], [5.155, -0.028, -9.986], [2.573, 3.685, -9.95], [6.082, 5.875, -9.026], [1.608, 1.789, -9.002], [2.101, 5.857, -8.96], [5.725, 2.088, -8.965], [1.851, 9.636, -8.702], [5.775, 9.599, -8.656], [1.968, 3.83, -7.653], [5.724, 0.089, -7.576], [5.813, 3.972, -7.598], [1.853, 11.629, -7.492], [1.984, 7.673, -7.469], [5.845, 7.649, -7.448], [3.827, 0.022, -6.16], [3.865, 3.876, -6.199], [3.903, 7.722, -6.115], [-0.076, 0.013, -6.157], [0.024, 3.875, -6.221], [0.039, 7.722, -6.118], [3.869, 1.935, -4.788], [3.869, 5.804, -4.788], [3.869, 9.673, -4.788], [0.0, 1.935, -4.788], [0.0, 5.804, -4.788], [0.0, 9.673, -4.788], [5.804, 9.673, -3.42], [5.804, 1.935, -3.42], [5.804, 5.804, -3.42], [1.935, 9.673, -3.42], [1.935, 1.935, -3.42], [1.935, 5.804, -3.42], [5.804, 11.608, -2.052], [5.804, 3.869, -2.052], [5.804, 7.738, -2.052], [1.935, 11.608, -2.052], [1.935, 3.869, -2.052], [1.935, 7.738, -2.052], [0.0, 7.738, -0.684], [0.0, 0.0, -0.684], [0.0, 3.869, -0.684], [3.869, 7.738, -0.684], [3.869, 0.0, -0.684], [3.869, 3.869, -0.684], [0.0, 9.673, 0.684], [0.0, 1.935, 0.684], [0.0, 5.804, 0.684], [3.869, 9.673, 0.684], [3.869, 1.935, 0.684], [3.869, 5.804, 0.684], [1.935, 5.804, 2.052], [1.935, 9.673, 2.052], [1.935, 1.935, 2.052], [5.804, 5.804, 2.052], [5.804, 9.673, 2.052], [5.804, 1.935, 2.052], [1.935, 7.738, 3.42], [1.935, 11.608, 3.42], [1.935, 3.869, 3.42], [5.804, 7.738, 3.42], [5.804, 11.608, 3.42], [5.804, 3.869, 3.42], [3.869, 3.869, 4.788], [3.869, 7.738, 4.788], [3.869, 0.0, 4.788], [7.738, 3.869, 4.788], [7.738, 7.738, 4.788], [7.738, 0.0, 4.788], [3.906, 5.791, 6.154], [3.805, 9.676, 6.156], [3.905, 1.934, 6.167], [7.775, 5.792, 6.153], [7.664, 9.674, 6.16], [7.776, 1.934, 6.168], [1.856, 9.68, 7.525], [1.979, 5.739, 7.532], [5.849, 5.755, 7.53], [5.718, 9.705, 7.545], [5.846, 1.949, 7.553], [1.978, 1.933, 7.56], [1.761, 7.699, 8.844], [5.61, 7.716, 8.846], [1.907, 11.59, 8.918], [5.778, 0.024, 8.949], [2.153, 3.844, 8.967], [6.023, 3.856, 8.955], [7.531, 7.665, 10.171], [3.655, 7.615, 10.211], [3.826, 0.029, 10.345], [-0.026, 0.07, 10.352], [4.15, 3.864, 10.446], [0.263, 3.856, 10.449], [6.777, 5.812, 11.588], [0.174, 9.614, 11.589], [4.049, 9.61, 11.606], [1.405, 1.913, 11.611], [2.922, 5.738, 11.632], [5.201, 2.175, 11.877], [3.288, 1.294, 12.343], [7.139, 1.381, 12.412], [0.948, 5.308, 12.481], [4.855, 5.396, 12.495], [2.062, 9.182, 12.59], [5.942, 9.191, 12.592], [0.046, 7.612, 12.624], [3.91, 7.629, 12.642], [1.238, 11.474, 12.746], [5.122, 11.486, 12.804], [6.597, 3.757, 12.758], [2.856, 3.667, 12.866], [0.768, 3.296, 12.901], [3.134, 10.959, 12.958], [7.002, 10.976, 12.929], [5.807, 7.173, 12.998], [1.929, 7.166, 12.999], [5.319, 2.014, 14.095], [2.913, 5.815, 14.116], [1.537, 1.91, 14.126], [6.785, 5.813, 14.135], [0.235, 9.648, 14.173], [4.104, 9.64, 14.185], [2.17, 10.333, 14.497], [6.038, 10.336, 14.486], [7.325, 2.614, 14.437], [4.842, 6.447, 14.489], [0.974, 6.448, 14.495], [3.44, 2.634, 14.562], [3.417, 0.423, 14.735], [7.27, 0.419, 14.719], [0.872, 4.259, 14.732], [4.716, 4.288, 14.725], [2.145, 8.139, 14.8], [6.019, 8.139, 14.797], [6.414, 1.822, 15.869], [0.013, 5.7, 15.908], [1.269, 9.563, 15.937], [2.538, 1.812, 15.921], [3.879, 5.711, 15.902], [5.141, 9.564, 15.939], [5.346, 11.602, 16.271], [6.638, 3.859, 16.227], [0.215, 7.738, 16.313], [1.47, 11.604, 16.262], [2.787, 3.871, 16.273], [4.085, 7.739, 16.314], [4.537, 2.306, 16.442], [5.86, 6.18, 16.463], [7.126, 10.066, 16.486], [0.659, 2.313, 16.453], [1.991, 6.183, 16.456], [3.251, 10.061, 16.491], [3.458, 0.475, 16.81], [4.764, 4.355, 16.793], [6.062, 8.223, 16.848], [7.324, 0.487, 16.794], [0.88, 4.355, 16.795], [2.193, 8.221, 16.852], [6.452, 1.874, 17.967], [0.033, 5.761, 17.995], [1.324, 9.629, 18.023], [2.582, 1.867, 17.984], [3.9, 5.758, 17.99], [5.194, 9.635, 18.01], [6.438, 11.317, 18.253], [7.726, 3.565, 18.222], [1.316, 7.447, 18.278], [2.568, 11.308, 18.263], [3.855, 3.571, 18.221], [5.185, 7.45, 18.276], [4.492, 0.382, 18.602], [5.795, 4.259, 18.559], [7.12, 8.155, 18.616], [0.627, 0.382, 18.595], [1.921, 4.257, 18.566], [3.249, 8.155, 18.617], [6.756, 2.893, 19.687], [0.364, 6.794, 19.727], [1.628, 10.655, 19.758], [2.895, 2.902, 19.692], [4.242, 6.785, 19.731], [5.506, 10.649, 19.75], [4.778, 2.439, 20.1], [6.141, 6.329, 20.077], [7.402, 10.195, 20.182], [0.905, 2.437, 20.09], [2.264, 6.334, 20.049], [3.527, 10.196, 20.182], [6.561, 0.845, 20.26], [0.117, 4.707, 20.259], [1.457, 8.602, 20.321], [2.7, 0.853, 20.303], [4.0, 4.721, 20.269], [5.322, 8.601, 20.264], [4.602, 0.404, 20.686], [5.885, 4.286, 20.622], [7.219, 8.151, 20.708], [0.716, 0.425, 20.701], [2.008, 4.304, 20.605], [3.373, 8.159, 20.706]]}}, {"contact_face": "(11-1)", "contact_strains_percent": [-2.1, -5.8], "area_angstrom2": 59.9, "formula": "Al36B36Ni62P32", "electron_barrier_eV": 0.73, "hole_barrier_eV": 1.52, "interface_energy_J_per_m2": 1.06, "rough_electron_barriers_at_the_semiconductors_upper_and_lower_faces_from_the_field_in_its_middle_eV": [0.93, 0.54], "depth_of_the_deepest_atom_whose_bonding_differs_from_the_bulks_angstrom": 4.1, "k_mesh": [4, 4, 1], "largest_force_eV_per_angstrom": 0.098, "relaxation_settled": true, "thickest_mixed_layer_angstrom": 1.8, "contact_atoms": 98, "contact_atoms_over_3.6_angstrom_from_the_semiconductors": 59, "structure_from_the_learned_potential": {"lattice_angstrom": [[7.738, 0.0, 0.0], [0.0, 7.738, 0.0], [-0.169, 3.831, 35.928]], "species": ["B", "B", "B", "B", "Ni", "Ni", "Ni", "Ni", "B", "B", "B", "B", "B", "B", "Ni", "Ni", "Ni", "Ni", "Ni", "Ni", "Ni", "Ni", "Ni", "Ni", "Ni", "Ni", "Al", "Al", "Al", "Al", "P", "P", "P", "P", "Ni", "Al", "Al", "Al", "Al", "P", "P", "P", "P", "Al", "Al", "Al", "Al", "P", "P", "P", "P", "Al", "Al", "Al", "Al", "P", "P", "P", "P", "Al", "Al", "Al", "Al", "P", "P", "P", "P", "Al", "Al", "Al", "Al", "P", "P", "P", "P", "Al", "Al", "Al", "Al", "P", "P", "P", "P", "Al", "Al", "Al", "Al", "P", "P", "Ni", "P", "P", "Al", "Al", "Al", "Al", "Ni", "Ni", "Ni", "Ni", "Ni", "Ni", "Ni", "Ni", "Ni", "Ni", "Ni", "Ni", "B", "B", "B", "B", "B", "B", "Ni", "Ni", "Ni", "Ni", "B", "B", "B", "B", "B", "B", "Ni", "Ni", "Ni", "Ni", "Ni", "Ni", "Ni", "Ni", "Ni", "Ni", "Ni", "Ni", "B", "B", "B", "B", "B", "B", "Ni", "Ni", "Ni", "Ni", "B", "B", "B", "B", "B", "B", "Ni", "Ni", "Ni", "Ni", "Ni", "Ni", "Ni", "Ni", "Ni", "Ni", "Ni", "Ni", "B", "B"], "cartesian_positions_angstrom": [[5.135, 2.03, -15.477], [1.266, 2.038, -15.474], [2.133, 0.484, -15.358], [6.007, 0.479, -15.342], [4.088, 5.37, -14.957], [0.202, 5.385, -14.943], [7.073, 2.015, -14.717], [3.199, 2.011, -14.714], [1.175, 7.011, -14.36], [5.061, 7.0, -14.352], [2.131, 5.418, -14.189], [5.998, 5.434, -14.145], [7.023, 3.88, -14.031], [3.158, 3.878, -14.034], [3.11, 7.236, -13.874], [6.987, 7.274, -13.809], [1.256, 3.515, -13.741], [5.126, 3.508, -13.734], [5.096, 1.071, -13.449], [1.248, 1.069, -13.428], [3.099, 5.018, -12.397], [6.978, 4.996, -12.392], [1.178, 6.54, -12.372], [5.052, 6.532, -12.358], [7.06, 2.511, -12.33], [3.176, 2.545, -12.308], [3.127, 0.196, -11.725], [6.936, 0.136, -11.548], [1.181, 3.72, -11.403], [5.079, 3.714, -11.396], [0.289, 5.763, -10.404], [4.024, 5.671, -10.387], [7.68, 1.981, -10.209], [3.807, 1.963, -10.209], [4.82, 7.682, -9.948], [6.048, 5.756, -9.032], [2.108, 5.76, -8.908], [1.902, 1.936, -8.83], [5.828, 1.999, -8.809], [5.77, 7.702, -7.598], [1.948, 7.7, -7.54], [5.81, 3.941, -7.5], [1.939, 3.873, -7.491], [3.87, 3.88, -6.134], [3.872, -0.008, -6.153], [0.004, 3.878, -6.133], [-0.002, -0.011, -6.182], [3.869, 5.804, -4.788], [3.869, 1.935, -4.788], [0.0, 5.804, -4.788], [0.0, 1.935, -4.788], [5.804, 1.935, -3.42], [5.804, 5.804, -3.42], [1.935, 1.935, -3.42], [1.935, 5.804, -3.42], [5.804, 3.869, -2.052], [5.804, 0.0, -2.052], [1.935, 3.869, -2.052], [1.935, 0.0, -2.052], [0.0, 0.0, -0.684], [0.0, 3.869, -0.684], [3.869, 0.0, -0.684], [3.869, 3.869, -0.684], [0.0, 1.935, 0.684], [0.0, 5.804, 0.684], [3.869, 1.935, 0.684], [3.869, 5.804, 0.684], [1.935, 5.804, 2.052], [1.935, 1.935, 2.052], [5.804, 5.804, 2.052], [5.804, 1.935, 2.052], [1.935, 0.0, 3.42], [1.935, 3.869, 3.42], [5.804, 0.0, 3.42], [5.804, 3.869, 3.42], [3.869, 3.869, 4.788], [3.869, 0.0, 4.788], [7.738, 3.869, 4.788], [7.738, 0.0, 4.788], [3.886, 5.836, 6.262], [3.872, 1.919, 6.168], [7.731, 5.79, 6.133], [7.734, 1.937, 6.115], [5.825, 1.822, 7.538], [1.91, 1.766, 7.508], [1.867, 5.808, 7.549], [5.893, 6.06, 7.607], [1.831, 3.736, 8.873], [5.816, 3.897, 8.886], [6.565, 0.151, 9.062], [1.055, 7.722, 9.036], [4.458, 0.59, 9.419], [7.595, 2.458, 9.989], [3.877, 2.919, 9.998], [5.898, 5.965, 10.392], [1.932, 5.852, 10.498], [2.064, 1.054, 11.015], [1.802, 3.545, 11.062], [5.828, 3.711, 11.127], [3.866, 7.222, 11.172], [5.768, 1.19, 11.189], [7.77, 7.418, 11.192], [3.829, 5.001, 12.186], [7.729, 5.044, 12.216], [3.846, 2.548, 12.413], [7.691, 2.536, 12.424], [5.819, 6.554, 12.62], [1.947, 6.569, 12.656], [1.926, 2.174, 12.691], [5.797, 2.226, 12.848], [2.943, 0.654, 12.875], [6.796, 0.67, 12.938], [7.745, 6.834, 13.146], [3.881, 6.801, 13.161], [1.876, 4.041, 13.444], [5.741, 4.082, 13.496], [1.001, 0.724, 13.702], [4.852, 0.707, 13.717], [6.806, 5.606, 14.127], [2.929, 5.578, 14.128], [7.685, 4.052, 14.221], [3.795, 4.035, 14.23], [4.799, 2.561, 14.397], [0.937, 2.559, 14.374], [4.833, 5.933, 14.829], [0.966, 5.912, 14.817], [6.763, 2.174, 14.779], [2.881, 2.152, 14.748], [6.789, 7.47, 14.91], [2.91, 7.458, 14.913], [4.842, 3.725, 16.044], [0.971, 3.719, 16.033], [4.867, 1.304, 16.18], [0.998, 1.302, 16.178], [6.799, 5.255, 16.204], [2.928, 5.249, 16.208], [6.827, 0.914, 16.551], [2.956, 0.911, 16.539], [0.096, 7.138, 16.673], [3.966, 7.136, 16.666], [4.859, 5.564, 16.874], [0.988, 5.564, 16.868], [6.752, 2.764, 17.256], [2.885, 2.761, 17.244], [5.888, 7.153, 17.436], [2.019, 7.151, 17.434], [0.044, 4.344, 17.826], [3.914, 4.341, 17.827], [4.804, 2.775, 18.025], [0.937, 2.775, 18.015], [5.814, 1.268, 18.146], [1.945, 1.267, 18.137], [5.844, 4.661, 18.5], [1.972, 4.655, 18.493], [0.037, 0.874, 18.508], [3.906, 0.868, 18.497], [0.062, 6.189, 18.649], [3.928, 6.186, 18.646], [5.853, 2.452, 19.795], [1.979, 2.45, 19.781], [5.889, 0.008, 19.9], [2.022, 0.009, 19.899], [0.064, 3.985, 19.886], [3.937, 3.983, 19.877], [0.098, 7.362, 20.288], [3.968, 7.351, 20.288]]}, "structure_relaxed_in_r2scan": {"lattice_angstrom": [[7.738, 0.0, 0.0], [0.0, 7.738, 0.0], [-0.156, 3.838, 35.964]], "species": ["B", "B", "B", "B", "Ni", "Ni", "Ni", "Ni", "B", "B", "B", "B", "B", "B", "Ni", "Ni", "Ni", "Ni", "Ni", "Ni", "Ni", "Ni", "Ni", "Ni", "Ni", "Ni", "Al", "Al", "Al", "Al", "P", "P", "P", "P", "Ni", "Al", "Al", "Al", "Al", "P", "P", "P", "P", "Al", "Al", "Al", "Al", "P", "P", "P", "P", "Al", "Al", "Al", "Al", "P", "P", "P", "P", "Al", "Al", "Al", "Al", "P", "P", "P", "P", "Al", "Al", "Al", "Al", "P", "P", "P", "P", "Al", "Al", "Al", "Al", "P", "P", "P", "P", "Al", "Al", "Al", "Al", "P", "P", "Ni", "P", "P", "Al", "Al", "Al", "Al", "Ni", "Ni", "Ni", "Ni", "Ni", "Ni", "Ni", "Ni", "Ni", "Ni", "Ni", "Ni", "B", "B", "B", "B", "B", "B", "Ni", "Ni", "Ni", "Ni", "B", "B", "B", "B", "B", "B", "Ni", "Ni", "Ni", "Ni", "Ni", "Ni", "Ni", "Ni", "Ni", "Ni", "Ni", "Ni", "B", "B", "B", "B", "B", "B", "Ni", "Ni", "Ni", "Ni", "B", "B", "B", "B", "B", "B", "Ni", "Ni", "Ni", "Ni", "Ni", "Ni", "Ni", "Ni", "Ni", "Ni", "Ni", "Ni", "B", "B"], "cartesian_positions_angstrom": [[5.101, 2.013, -15.47], [1.234, 2.022, -15.467], [2.139, 0.484, -15.392], [6.013, 0.478, -15.381], [4.09, 5.382, -15.006], [0.2, 5.396, -14.982], [7.048, 2.015, -14.72], [3.176, 2.014, -14.71], [1.174, 7.014, -14.377], [5.061, 7.002, -14.373], [2.149, 5.424, -14.205], [6.015, 5.44, -14.165], [7.028, 3.884, -14.025], [3.164, 3.885, -14.029], [3.109, 7.247, -13.898], [6.983, 7.292, -13.835], [1.247, 3.536, -13.736], [5.117, 3.53, -13.724], [5.084, 1.063, -13.478], [1.24, 1.064, -13.456], [3.129, 5.042, -12.414], [7.002, 5.013, -12.406], [1.174, 6.521, -12.395], [5.059, 6.53, -12.378], [7.059, 2.511, -12.342], [3.171, 2.554, -12.309], [3.141, 0.189, -11.737], [6.946, 0.122, -11.557], [1.2, 3.705, -11.391], [5.098, 3.677, -11.377], [0.298, 5.758, -10.41], [4.047, 5.643, -10.408], [7.663, 1.97, -10.212], [3.791, 1.936, -10.208], [4.827, 7.654, -9.941], [6.049, 5.742, -9.05], [2.124, 5.772, -8.922], [1.886, 1.924, -8.828], [5.803, 2.004, -8.817], [5.767, 7.701, -7.604], [1.935, 7.696, -7.527], [5.827, 3.941, -7.5], [1.951, 3.878, -7.502], [3.88, 3.88, -6.141], [3.868, -0.007, -6.159], [0.017, 3.878, -6.136], [-0.019, -0.014, -6.186], [3.869, 5.804, -4.788], [3.869, 1.935, -4.788], [0.0, 5.804, -4.788], [0.0, 1.935, -4.788], [5.804, 1.935, -3.42], [5.804, 5.804, -3.42], [1.935, 1.935, -3.42], [1.935, 5.804, -3.42], [5.804, 3.869, -2.052], [5.804, 0.0, -2.052], [1.935, 3.869, -2.052], [1.935, 0.0, -2.052], [0.0, 0.0, -0.684], [0.0, 3.869, -0.684], [3.869, 0.0, -0.684], [3.869, 3.869, -0.684], [0.0, 1.935, 0.684], [0.0, 5.804, 0.684], [3.869, 1.935, 0.684], [3.869, 5.804, 0.684], [1.935, 5.804, 2.052], [1.935, 1.935, 2.052], [5.804, 5.804, 2.052], [5.804, 1.935, 2.052], [1.935, 0.0, 3.42], [1.935, 3.869, 3.42], [5.804, 0.0, 3.42], [5.804, 3.869, 3.42], [3.869, 3.869, 4.788], [3.869, 0.0, 4.788], [7.738, 3.869, 4.788], [7.738, 0.0, 4.788], [3.881, 5.835, 6.248], [3.89, 1.918, 6.154], [7.734, 5.796, 6.15], [7.743, 1.935, 6.108], [5.84, 1.858, 7.55], [1.93, 1.766, 7.492], [1.882, 5.803, 7.565], [5.873, 6.035, 7.609], [1.82, 3.716, 8.874], [5.766, 3.901, 8.91], [6.675, 0.158, 9.022], [1.141, 7.751, 9.04], [4.562, 0.433, 9.328], [7.59, 2.458, 9.953], [3.874, 2.81, 9.982], [5.853, 5.998, 10.388], [1.96, 5.851, 10.491], [1.971, 1.037, 11.065], [1.844, 3.53, 11.07], [5.817, 3.693, 11.141], [3.85, 7.287, 11.2], [5.752, 1.157, 11.169], [7.753, 7.422, 11.214], [3.828, 5.012, 12.204], [7.723, 5.043, 12.217], [3.844, 2.517, 12.392], [7.7, 2.499, 12.395], [5.813, 6.54, 12.638], [1.94, 6.557, 12.659], [1.919, 2.169, 12.716], [5.79, 2.222, 12.814], [2.915, 0.641, 12.909], [6.768, 0.66, 12.934], [7.736, 6.82, 13.152], [3.872, 6.8, 13.168], [1.892, 4.051, 13.437], [5.751, 4.083, 13.496], [0.981, 0.707, 13.729], [4.844, 0.698, 13.743], [6.794, 5.602, 14.153], [2.917, 5.58, 14.151], [7.711, 4.059, 14.181], [3.82, 4.049, 14.209], [4.804, 2.56, 14.388], [0.944, 2.562, 14.376], [4.824, 5.942, 14.838], [0.955, 5.917, 14.823], [6.766, 2.159, 14.748], [2.888, 2.142, 14.728], [6.77, 7.462, 14.93], [2.885, 7.45, 14.936], [4.838, 3.734, 16.03], [0.967, 3.731, 16.022], [4.859, 1.317, 16.195], [0.986, 1.316, 16.196], [6.795, 5.267, 16.23], [2.926, 5.262, 16.232], [6.815, 0.916, 16.554], [2.944, 0.915, 16.543], [0.068, 7.126, 16.705], [3.936, 7.126, 16.702], [4.858, 5.563, 16.879], [0.988, 5.564, 16.872], [6.771, 2.77, 17.245], [2.901, 2.768, 17.235], [5.87, 7.161, 17.464], [2.0, 7.159, 17.464], [0.052, 4.355, 17.842], [3.92, 4.349, 17.845], [4.838, 2.793, 18.006], [0.97, 2.794, 18.0], [5.833, 1.275, 18.166], [1.966, 1.276, 18.158], [5.849, 4.658, 18.5], [1.974, 4.652, 18.496], [0.052, 0.878, 18.517], [3.919, 0.864, 18.499], [0.064, 6.188, 18.676], [3.932, 6.184, 18.673], [5.88, 2.466, 19.793], [2.002, 2.462, 19.789], [5.894, 0.031, 19.956], [2.027, 0.028, 19.949], [0.077, 3.986, 19.901], [3.951, 3.987, 19.893], [0.104, 7.365, 20.314], [3.972, 7.353, 20.315]]}}, {"contact_face": "(110)", "contact_strains_percent": [3.2, -5.2], "area_angstrom2": 89.8, "formula": "Al49B57Ni86P51", "electron_barrier_eV": 0.68, "hole_barrier_eV": 1.58, "interface_energy_J_per_m2": 1.49, "depth_of_the_deepest_atom_whose_bonding_differs_from_the_bulks_angstrom": 5.4, "k_mesh": [4, 2, 1], "largest_force_eV_per_angstrom": 0.058, "relaxation_settled": true, "thickest_mixed_layer_angstrom": 1.3, "contact_atoms": 143, "contact_atoms_over_3.6_angstrom_from_the_semiconductors": 88, "structure_from_the_learned_potential": {"lattice_angstrom": [[-7.738, 0.0, 0.0], [-3.869, -11.608, 0.0], [2.2, -1.259, 35.995]], "species": ["B", "B", "B", "B", "B", "B", "Ni", "Ni", "Ni", "Ni", "Ni", "Ni", "Ni", "Ni", "Ni", "B", "B", "B", "Ni", "Ni", "Ni", "Ni", "Ni", "Ni", "B", "B", "Ni", "Ni", "B", "Ni", "Ni", "Ni", "Ni", "Ni", "Ni", "B", "B", "Ni", "B", "P", "P", "P", "Al", "Al", "Ni", "Ni", "Al", "Al", "Al", "Al", "P", "P", "P", "P", "P", "P", "Al", "Al", "Al", "Al", "Al", "Al", "P", "P", "P", "P", "P", "P", "Al", "Al", "Al", "Al", "Al", "Al", "P", "P", "P", "P", "P", "P", "Al", "Al", "Al", "Al", "Al", "Al", "P", "P", "P", "P", "P", "P", "Al", "Al", "Al", "Al", "Al", "Al", "P", "P", "P", "P", "P", "P", "Al", "Al", "Al", "Al", "Al", "Al", "P", "P", "P", "P", "P", "P", "Al", "Al", "Al", "Al", "Al", "Al", "P", "P", "P", "P", "P", "P", "Al", "Al", "Al", "Al", "Al", "Al", "P", "P", "P", "P", "P", "P", "Ni", "Al", "Ni", "Ni", "Ni", "Ni", "B", "Ni", "Ni", "Ni", "Ni", "Ni", "Ni", "Ni", "B", "B", "B", "B", "B", "B", "B", "B", "B", "B", "B", "Ni", "Ni", "Ni", "Ni", "Ni", "Ni", "Ni", "B", "Ni", "Ni", "B", "B", "Ni", "Ni", "Ni", "Ni", "Ni", "Ni", "B", "B", "B", "Ni", "Ni", "Ni", "Ni", "Ni", "Ni", "Ni", "Ni", "Ni", "B", "B", "B", "B", "B", "B", "B", "B", "B", "B", "B", "B", "Ni", "Ni", "Ni", "Ni", "Ni", "Ni", "Ni", "Ni", "Ni", "B", "B", "B", "Ni", "Ni", "Ni", "Ni", "Ni", "Ni", "B", "B", "B", "Ni", "Ni", "Ni", "Ni", "Ni", "Ni", "Ni", "Ni", "Ni", "B", "B", "B", "B", "B", "B"], "cartesian_positions_angstrom": [[-8.341, -10.796, -13.852], [-7.145, -6.896, -13.819], [-5.813, -3.049, -13.74], [-9.926, -7.987, -13.479], [-7.276, -0.255, -13.437], [-8.628, -4.075, -13.398], [-5.656, -8.688, -13.343], [-4.39, -4.751, -13.234], [-2.993, -0.929, -13.238], [-5.43, -1.022, -13.24], [-8.102, -8.806, -13.221], [-6.805, -4.877, -13.135], [-7.681, -2.21, -12.965], [-9.048, -6.05, -12.958], [-10.345, -9.942, -12.912], [-6.825, -10.43, -12.913], [-5.704, -6.584, -12.83], [-4.346, -2.649, -12.738], [-3.821, -7.199, -12.63], [-2.507, -3.333, -12.502], [-4.959, -11.024, -12.542], [-8.353, -10.988, -11.686], [-7.237, -7.191, -11.59], [-5.918, -3.063, -11.474], [-5.328, -7.843, -11.433], [-2.632, -0.008, -11.355], [-9.642, -7.866, -11.343], [-6.822, -0.321, -11.335], [-4.069, -3.815, -11.289], [-8.268, -3.911, -11.277], [-1.402, -1.484, -11.174], [-6.39, -9.538, -11.147], [-5.333, -5.576, -11.077], [-2.872, -5.391, -11.067], [-3.828, -1.761, -10.944], [-8.766, -5.986, -10.97], [-9.923, -10.034, -10.958], [-3.962, -9.31, -10.603], [-7.452, -2.075, -10.464], [-8.233, -9.168, -10.201], [-3.86, -7.118, -10.202], [-7.282, -5.346, -9.944], [-5.495, -1.86, -9.24], [-2.267, -1.955, -9.072], [-7.771, -0.695, -9.008], [-7.549, -3.347, -8.904], [-5.625, -9.714, -8.925], [-9.621, -5.824, -8.896], [-10.086, -9.631, -8.754], [-5.388, -5.899, -8.623], [-1.898, -3.838, -7.613], [-5.867, -0.042, -7.606], [-1.952, -0.05, -7.594], [-5.667, -3.783, -7.572], [-5.838, -7.847, -7.439], [-9.718, -7.694, -7.438], [-7.773, -7.747, -6.117], [-7.666, -3.851, -6.192], [-3.901, -7.736, -6.099], [-3.798, -3.844, -6.138], [-3.903, -0.009, -6.187], [-0.03, -0.03, -6.167], [-7.738, -5.804, -4.788], [-7.738, -1.935, -4.788], [-3.869, -5.804, -4.788], [-3.869, -1.935, -4.788], [-7.738, -9.673, -4.788], [-3.869, -9.673, -4.788], [-5.804, -9.673, -3.42], [-5.804, -5.804, -3.42], [-9.673, -9.673, -3.42], [-1.935, -5.804, -3.42], [-1.935, -1.935, -3.42], [-5.804, -1.935, -3.42], [-5.804, -7.738, -2.052], [-5.804, -3.869, -2.052], [-9.673, -7.738, -2.052], [-1.935, -3.869, -2.052], [-1.935, 0.0, -2.052], [-5.804, 0.0, -2.052], [-3.869, -11.608, -0.684], [-3.869, -7.738, -0.684], [-7.738, -11.608, -0.684], [-7.738, -7.738, -0.684], [-7.738, -3.869, -0.684], [-3.869, -3.869, -0.684], [-3.869, -9.673, 0.684], [-3.869, -5.804, 0.684], [-7.738, -9.673, 0.684], [-7.738, -5.804, 0.684], [-7.738, -1.935, 0.684], [-3.869, -1.935, 0.684], [-5.804, -1.935, 2.052], [-9.673, -9.673, 2.052], [-1.935, -1.935, 2.052], [-5.804, -9.673, 2.052], [-5.804, -5.804, 2.052], [-1.935, -5.804, 2.052], [-9.673, -11.608, 3.42], [-9.673, -7.738, 3.42], [-5.804, -11.608, 3.42], [-5.804, -7.738, 3.42], [-5.804, -3.869, 3.42], [-1.935, -3.869, 3.42], [-3.869, -3.869, 4.788], [-7.738, -11.608, 4.788], [-7.738, -3.869, 4.788], [-3.869, -11.608, 4.788], [-3.869, -7.738, 4.788], [-7.738, -7.738, 4.788], [-3.894, -1.933, 6.176], [-7.73, -9.682, 6.183], [-7.714, -1.926, 6.168], [-3.885, -9.684, 6.176], [-3.867, -5.793, 6.15], [-7.739, -5.808, 6.145], [-1.931, -1.902, 7.483], [-5.805, -5.791, 7.491], [-1.931, -5.791, 7.497], [-9.68, -9.721, 7.524], [-5.803, -9.698, 7.572], [-5.809, -1.937, 7.592], [-9.657, -7.751, 8.828], [-1.909, -3.824, 8.835], [-5.73, -7.695, 8.888], [-5.868, -3.926, 8.939], [-1.972, -0.048, 8.958], [-5.801, 0.005, 8.994], [-7.711, -7.644, 10.145], [-3.84, -3.876, 10.154], [-3.789, -7.71, 10.253], [-0.035, -0.038, 10.31], [-7.813, -3.845, 10.324], [-3.864, -0.01, 10.435], [-7.406, -9.511, 11.515], [-4.411, -2.084, 11.541], [-3.44, -5.668, 11.624], [-8.019, -5.868, 11.682], [-3.858, -9.703, 11.728], [-7.542, -1.968, 11.895], [-3.704, -7.666, 12.7], [-9.052, -8.247, 12.781], [-3.122, -3.494, 12.733], [-0.756, -0.151, 12.756], [-8.159, -3.878, 12.825], [-5.667, -9.29, 12.962], [-1.556, -2.08, 12.978], [-3.326, -1.022, 13.039], [-9.676, -5.948, 13.239], [-4.811, -5.333, 13.248], [-5.793, -2.313, 13.307], [-8.052, -10.27, 13.487], [-10.517, -10.247, 13.576], [-7.112, -6.218, 13.591], [-5.362, -7.192, 13.731], [-6.212, -11.04, 13.758], [-5.249, -0.447, 14.1], [-6.555, -4.372, 14.125], [-1.93, -3.056, 14.404], [-4.654, -10.64, 14.554], [-3.65, -6.612, 14.555], [-4.958, -3.838, 14.652], [-6.472, -7.868, 14.883], [-8.07, -8.772, 14.966], [-3.637, -0.117, 14.873], [-1.762, -0.97, 14.929], [-4.543, -8.514, 15.04], [-3.159, -4.548, 15.017], [-9.924, -8.193, 15.069], [-7.031, -0.646, 15.072], [-8.384, -4.524, 15.163], [-4.145, -2.08, 15.285], [-9.754, -6.141, 15.404], [-6.552, -9.887, 15.438], [-5.55, -5.85, 15.444], [-8.285, -2.41, 15.455], [-10.997, -10.058, 15.512], [-9.075, -10.627, 15.658], [-6.471, -3.044, 15.707], [-7.945, -6.898, 15.817], [-2.176, -2.889, 16.577], [-3.575, -6.72, 16.619], [-4.731, -10.716, 16.682], [-10.589, -11.279, 16.89], [-8.057, -3.55, 16.929], [-9.48, -7.386, 16.967], [-4.623, -3.981, 16.993], [-5.965, -7.826, 17.02], [-3.321, -0.167, 16.94], [-5.586, -1.311, 17.26], [-6.968, -5.18, 17.356], [-8.174, -9.01, 17.225], [-9.416, -5.276, 17.357], [-10.64, -9.122, 17.349], [-8.007, -1.466, 17.318], [-3.766, -2.098, 17.463], [-5.129, -5.922, 17.543], [-6.33, -9.826, 17.538], [-6.565, -3.174, 17.881], [-7.942, -7.033, 17.938], [-9.138, -10.911, 17.851], [-2.209, -1.62, 18.301], [-3.562, -5.459, 18.372], [-4.812, -9.337, 18.352], [-5.018, -2.714, 18.688], [-6.363, -6.587, 18.743], [-7.617, -10.463, 18.664], [-11.075, -11.09, 18.865], [-8.483, -3.361, 18.922], [-9.832, -7.193, 18.944], [-3.177, -3.444, 18.916], [-4.514, -7.311, 18.953], [-5.779, -11.216, 18.934], [-4.151, -0.829, 19.199], [-5.473, -4.671, 19.249], [-6.776, -8.561, 19.239], [-2.046, -5.056, 19.351], [-3.329, -8.928, 19.32], [-0.716, -1.215, 19.281], [-6.601, -1.87, 19.574], [-7.938, -5.737, 19.632], [-9.198, -9.593, 19.539], [-2.258, -1.731, 20.458], [-3.595, -5.582, 20.52], [-4.872, -9.469, 20.482], [-10.739, -10.141, 20.699], [-8.147, -2.389, 20.756], [-9.484, -6.244, 20.799], [-4.702, -2.758, 20.818], [-6.014, -6.615, 20.86], [-7.322, -10.513, 20.819], [-5.676, -0.134, 21.115], [-7.009, -3.994, 21.156], [-8.3, -7.856, 21.121], [-1.715, -4.099, 21.211], [-3.003, -7.98, 21.179], [-0.366, -0.27, 21.113], [-3.837, -0.876, 21.343], [-5.161, -4.731, 21.392], [-6.46, -8.619, 21.358], [-6.637, -1.974, 21.733], [-7.988, -5.831, 21.776], [-9.263, -9.726, 21.685]]}, "structure_relaxed_in_r2scan": {"lattice_angstrom": [[-7.738, 0.0, 0.0], [-3.869, -11.608, 0.0], [2.192, -1.246, 36.004]], "species": ["B", "B", "B", "B", "B", "B", "Ni", "Ni", "Ni", "Ni", "Ni", "Ni", "Ni", "Ni", "Ni", "B", "B", "B", "Ni", "Ni", "Ni", "Ni", "Ni", "Ni", "B", "B", "Ni", "Ni", "B", "Ni", "Ni", "Ni", "Ni", "Ni", "Ni", "B", "B", "Ni", "B", "P", "P", "P", "Al", "Al", "Ni", "Ni", "Al", "Al", "Al", "Al", "P", "P", "P", "P", "P", "P", "Al", "Al", "Al", "Al", "Al", "Al", "P", "P", "P", "P", "P", "P", "Al", "Al", "Al", "Al", "Al", "Al", "P", "P", "P", "P", "P", "P", "Al", "Al", "Al", "Al", "Al", "Al", "P", "P", "P", "P", "P", "P", "Al", "Al", "Al", "Al", "Al", "Al", "P", "P", "P", "P", "P", "P", "Al", "Al", "Al", "Al", "Al", "Al", "P", "P", "P", "P", "P", "P", "Al", "Al", "Al", "Al", "Al", "Al", "P", "P", "P", "P", "P", "P", "Al", "Al", "Al", "Al", "Al", "Al", "P", "P", "P", "P", "P", "P", "Ni", "Al", "Ni", "Ni", "Ni", "Ni", "B", "Ni", "Ni", "Ni", "Ni", "Ni", "Ni", "Ni", "B", "B", "B", "B", "B", "B", "B", "B", "B", "B", "B", "Ni", "Ni", "Ni", "Ni", "Ni", "Ni", "Ni", "B", "Ni", "Ni", "B", "B", "Ni", "Ni", "Ni", "Ni", "Ni", "Ni", "B", "B", "B", "Ni", "Ni", "Ni", "Ni", "Ni", "Ni", "Ni", "Ni", "Ni", "B", "B", "B", "B", "B", "B", "B", "B", "B", "B", "B", "B", "Ni", "Ni", "Ni", "Ni", "Ni", "Ni", "Ni", "Ni", "Ni", "B", "B", "B", "Ni", "Ni", "Ni", "Ni", "Ni", "Ni", "B", "B", "B", "Ni", "Ni", "Ni", "Ni", "Ni", "Ni", "Ni", "Ni", "Ni", "B", "B", "B", "B", "B", "B"], "cartesian_positions_angstrom": [[-8.351, -10.796, -13.844], [-7.151, -6.899, -13.798], [-5.823, -3.056, -13.72], [-9.908, -7.973, -13.457], [-7.272, -0.243, -13.436], [-8.608, -4.065, -13.408], [-5.638, -8.698, -13.358], [-4.379, -4.763, -13.268], [-2.985, -0.926, -13.26], [-5.433, -1.028, -13.245], [-8.092, -8.806, -13.205], [-6.803, -4.892, -13.147], [-7.697, -2.2, -12.971], [-9.077, -6.04, -12.962], [-10.349, -9.94, -12.925], [-6.818, -10.435, -12.915], [-5.698, -6.586, -12.823], [-4.348, -2.655, -12.74], [-3.811, -7.189, -12.633], [-2.506, -3.342, -12.53], [-4.952, -11.009, -12.528], [-8.359, -10.974, -11.697], [-7.239, -7.182, -11.584], [-5.929, -3.088, -11.484], [-5.328, -7.85, -11.448], [-2.65, -0.012, -11.368], [-9.65, -7.882, -11.317], [-6.812, -0.334, -11.332], [-4.071, -3.816, -11.304], [-8.288, -3.917, -11.271], [-1.417, -1.478, -11.192], [-6.406, -9.537, -11.157], [-5.313, -5.568, -11.077], [-2.878, -5.387, -11.06], [-3.84, -1.756, -10.969], [-8.768, -5.998, -10.972], [-9.951, -10.032, -10.963], [-3.983, -9.302, -10.63], [-7.459, -2.092, -10.493], [-8.253, -9.213, -10.181], [-3.87, -7.114, -10.193], [-7.275, -5.343, -9.962], [-5.495, -1.885, -9.234], [-2.3, -1.95, -9.092], [-7.791, -0.708, -9.023], [-7.564, -3.334, -8.919], [-5.628, -9.723, -8.936], [-9.638, -5.806, -8.9], [-10.123, -9.668, -8.762], [-5.417, -5.912, -8.629], [-1.904, -3.828, -7.617], [-5.856, -0.062, -7.591], [-1.947, -0.055, -7.595], [-5.663, -3.797, -7.577], [-5.834, -7.862, -7.44], [-9.723, -7.706, -7.465], [-7.78, -7.751, -6.13], [-7.666, -3.848, -6.204], [-3.898, -7.736, -6.106], [-3.8, -3.84, -6.138], [-3.898, -0.004, -6.192], [-0.024, -0.034, -6.173], [-7.738, -5.804, -4.788], [-7.738, -1.935, -4.788], [-3.869, -5.804, -4.788], [-3.869, -1.935, -4.788], [-7.738, -9.673, -4.788], [-3.869, -9.673, -4.788], [-5.804, -9.673, -3.42], [-5.804, -5.804, -3.42], [-9.673, -9.673, -3.42], [-1.935, -5.804, -3.42], [-1.935, -1.935, -3.42], [-5.804, -1.935, -3.42], [-5.804, -7.738, -2.052], [-5.804, -3.869, -2.052], [-9.673, -7.738, -2.052], [-1.935, -3.869, -2.052], [-1.935, 0.0, -2.052], [-5.804, 0.0, -2.052], [-3.869, -11.608, -0.684], [-3.869, -7.738, -0.684], [-7.738, -11.608, -0.684], [-7.738, -7.738, -0.684], [-7.738, -3.869, -0.684], [-3.869, -3.869, -0.684], [-3.869, -9.673, 0.684], [-3.869, -5.804, 0.684], [-7.738, -9.673, 0.684], [-7.738, -5.804, 0.684], [-7.738, -1.935, 0.684], [-3.869, -1.935, 0.684], [-5.804, -1.935, 2.052], [-9.673, -9.673, 2.052], [-1.935, -1.935, 2.052], [-5.804, -9.673, 2.052], [-5.804, -5.804, 2.052], [-1.935, -5.804, 2.052], [-9.673, -11.608, 3.42], [-9.673, -7.738, 3.42], [-5.804, -11.608, 3.42], [-5.804, -7.738, 3.42], [-5.804, -3.869, 3.42], [-1.935, -3.869, 3.42], [-3.869, -3.869, 4.788], [-7.738, -11.608, 4.788], [-7.738, -3.869, 4.788], [-3.869, -11.608, 4.788], [-3.869, -7.738, 4.788], [-7.738, -7.738, 4.788], [-3.89, -1.933, 6.171], [-7.731, -9.68, 6.177], [-7.709, -1.927, 6.169], [-3.888, -9.681, 6.172], [-3.863, -5.794, 6.145], [-7.737, -5.807, 6.141], [-1.929, -1.899, 7.496], [-5.802, -5.794, 7.494], [-1.929, -5.786, 7.506], [-9.684, -9.712, 7.528], [-5.808, -9.7, 7.584], [-5.8, -1.932, 7.604], [-9.665, -7.742, 8.832], [-1.892, -3.827, 8.843], [-5.741, -7.693, 8.888], [-5.84, -3.928, 8.937], [-1.976, -0.045, 8.964], [-5.797, 0.017, 8.99], [-7.72, -7.638, 10.153], [-3.819, -3.872, 10.176], [-3.806, -7.73, 10.256], [-0.032, -0.036, 10.306], [-7.785, -3.826, 10.324], [-3.874, 0.002, 10.445], [-7.384, -9.5, 11.523], [-4.42, -2.077, 11.527], [-3.405, -5.689, 11.625], [-8.036, -5.86, 11.685], [-3.87, -9.701, 11.713], [-7.533, -1.961, 11.912], [-3.686, -7.651, 12.692], [-9.091, -8.274, 12.772], [-3.125, -3.476, 12.767], [-0.759, -0.143, 12.731], [-8.147, -3.87, 12.799], [-5.668, -9.29, 12.968], [-1.589, -2.063, 12.985], [-3.37, -1.001, 13.044], [-9.648, -5.947, 13.247], [-4.795, -5.323, 13.23], [-5.793, -2.312, 13.308], [-8.058, -10.28, 13.488], [-10.551, -10.241, 13.578], [-7.101, -6.21, 13.587], [-5.356, -7.178, 13.728], [-6.209, -11.049, 13.752], [-5.261, -0.454, 14.097], [-6.54, -4.356, 14.092], [-1.897, -3.084, 14.416], [-4.65, -10.674, 14.572], [-3.65, -6.628, 14.56], [-4.937, -3.838, 14.627], [-6.452, -7.888, 14.846], [-8.059, -8.79, 14.95], [-3.625, -0.11, 14.878], [-1.77, -1.016, 14.903], [-4.522, -8.521, 15.02], [-3.153, -4.559, 15.017], [-9.904, -8.198, 15.09], [-7.044, -0.646, 15.081], [-8.376, -4.525, 15.16], [-4.151, -2.075, 15.271], [-9.747, -6.15, 15.421], [-6.524, -9.887, 15.415], [-5.536, -5.833, 15.426], [-8.275, -2.423, 15.468], [-11.002, -10.061, 15.525], [-9.078, -10.646, 15.658], [-6.457, -3.073, 15.702], [-7.922, -6.923, 15.787], [-2.182, -2.898, 16.594], [-3.571, -6.712, 16.631], [-4.738, -10.744, 16.708], [-10.592, -11.294, 16.884], [-8.061, -3.562, 16.925], [-9.46, -7.386, 16.965], [-4.593, -3.99, 16.995], [-5.948, -7.824, 17.006], [-3.304, -0.156, 16.945], [-5.58, -1.307, 17.233], [-6.97, -5.18, 17.335], [-8.161, -9.017, 17.185], [-9.432, -5.27, 17.361], [-10.634, -9.122, 17.355], [-8.0, -1.48, 17.332], [-3.767, -2.09, 17.46], [-5.134, -5.921, 17.547], [-6.326, -9.826, 17.53], [-6.547, -3.163, 17.849], [-7.924, -7.024, 17.908], [-9.122, -10.895, 17.823], [-2.226, -1.62, 18.338], [-3.568, -5.473, 18.403], [-4.816, -9.353, 18.382], [-5.011, -2.712, 18.68], [-6.363, -6.6, 18.739], [-7.612, -10.459, 18.667], [-11.082, -11.09, 18.856], [-8.494, -3.36, 18.915], [-9.841, -7.177, 18.94], [-3.185, -3.447, 18.935], [-4.52, -7.32, 18.965], [-5.787, -11.205, 18.974], [-4.159, -0.827, 19.191], [-5.486, -4.675, 19.238], [-6.765, -8.578, 19.222], [-2.044, -5.042, 19.368], [-3.327, -8.919, 19.334], [-0.721, -1.204, 19.293], [-6.598, -1.872, 19.55], [-7.935, -5.726, 19.611], [-9.198, -9.599, 19.518], [-2.269, -1.718, 20.48], [-3.601, -5.579, 20.533], [-4.874, -9.461, 20.512], [-10.743, -10.143, 20.691], [-8.149, -2.388, 20.742], [-9.481, -6.245, 20.787], [-4.705, -2.736, 20.825], [-6.018, -6.6, 20.868], [-7.33, -10.473, 20.846], [-5.681, -0.12, 21.09], [-7.008, -3.982, 21.132], [-8.3, -7.857, 21.092], [-1.718, -4.084, 21.212], [-2.992, -7.984, 21.188], [-0.364, -0.27, 21.123], [-3.849, -0.848, 21.34], [-5.169, -4.714, 21.395], [-6.464, -8.596, 21.362], [-6.633, -1.942, 21.712], [-7.975, -5.812, 21.751], [-9.26, -9.692, 21.674]]}}], "notes_on_the_results": {"notes": ["in cells 1 and 2 the two interfaces together are rich in the semiconductor's anions, as the search could choose among a face's endings and add atoms; a real contact with fewer to draw on could have another barrier", "in 1 of its 4 cells the two crystals have mixed, so the interface isn't abrupt: the barrier there is that of the mixed layer found, and not of the contact's own crystal and face, and the interface energy includes the heat of that reaction, as far as this thin cell and short search let it go", "the search could add or remove atoms at the chemical potentials given, as if from a reservoir, and the interface energy includes what that gained; had the two crystals been their only source, with pure elements left over, the same cells would give 1.93 J/m², or less if those elements reacted in turn"]}, "run_times": ["structure search with the learned potential PET-MAD, 5 runs (166 to 410 atoms): 962 to 2,330 s each on 16 vCPUs (AMD EPYC).", "r²SCAN relaxation in our DFT code (410 atoms): 529 s on 60 vCPUs (AMD EPYC).", "r²SCAN single point in our DFT code (410 atoms): 3,792 s on 60 vCPUs (Intel Xeon).", "r²SCAN relaxation in our DFT code, 3 runs (166 to 243 atoms): 112 to 243 s each on 16 vCPUs (AMD EPYC).", "r²SCAN single point in our DFT code, 3 runs (166 to 243 atoms): 160 to 282 s each on 16 vCPUs (AMD EPYC, Intel Xeon)."]}